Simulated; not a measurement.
{"material": "W in Au at 650 K", "family": "solutes at the grain boundaries of liners, plugs and other chip metals", "design": {"metal": "Au", "solute": "W", "kelvin": 650}, "subject": "A solute's segregation to high-angle grain boundaries of a metal", "method": "The DFT code: r²SCAN with PAW at 420 eV and Gaussian smearing of 0.2 eV, extrapolated to none, with spin where the host is Co, and a starting spin on solutes that may keep one. One solute lies in a crystal of 96 to 128 atoms, or at one of three high-angle boundaries in a periodic bicrystal of 80 to 112. The learned potential PET-OMat (or PET-MAD, for Ti, and for O and F in Co, Mo and W) picks up to four sites at each, and DFT relaxes them. The boundaries' widths, the harmonic vibrations and the thermal expansion come from such a potential. White and Coghlan's isotherm combines the sites. Each energy is corrected, from DFT's stress, for the strain that the cell would release if the grain could swell or the boundary widen. The boundary's stiffness is the potential's.", "check_against_measurements": {"summary": "No usable free energy of one solute was found measured in any of these metals, so the checks are on others. On fourteen pairs in Cu, Ni, Al, Pt and Nb, the change between two solutes was 0.28 eV off, against 0.46 for predicting no change, and on ten in Fe it was 0.55 against 0.35, mostly since P and S were 1.1 and 0.7 eV too strong, with nearly every large change in the right direction. The measured values were about 0.6 of ours, so the error grows with the strength. Four pairs in hcp metals were checked, which is too few for a verdict. Ca and Y in Mg (−0.37 and −0.25 eV) were near the −0.32 and −0.27 that we derived from single boundaries' profiles (Mouhib 2024, whose own value from the peak is about −0.16, and Robson 2016). Co and Cr in Zr were too strong by 1.2 and 0.5 eV, against tracer diffusion's −0.07 and 0 (Corvalán Moya 2007), and the cause is unchecked. In an as-grown Ru film, which needn't be at equilibrium, one impurity that segregates in our calculation wasn't enriched at the boundaries (Wang and co-workers). Nothing checks the deepest site or the added volume, and the clean boundaries' energies, which the reports print, failed a check against hot metals, by threefold in W and Mo.", "properties": {"free energy of segregation to the boundaries": {"bar": "unchecked", "least_change_taken_as_resolved": "0.7 eV"}}, "failed": {"a clean boundary's energy": "an error in a change of 0.60 in the logarithm, against a bar of 0.30 and 0.50 for predicting no change"}}, "limits": "Three ordered boundaries stand for a polycrystal's. The sites fill independently, so solutes neither attract nor repel one another, beyond their own images 5 to 10 Å away. Whether the solute would dissolve or precipitate isn't tested. A site is set aside if the boundary rebuilds around it and stays so without the solute. In the small cell one grain can slide about 1 Å towards a solute. Such sites are kept, and their number is rough. A solute with no preference comes out near −0.05 eV, since the sites that are counted can make several monolayers. The boundaries in Ti, hcp Co and Au include twins or other boundaries of low energy, since some that are more general rebuild in the potential. r²SCAN in the DFT code gives hcp Co a fault of −75 mJ/m², against a measured 27 (Korner 1983), and magnetises Pd, which is held nonmagnetic here. The causes are unchecked. A solute with spin starts from one state in each cell, and no lower one is sought. In test cells of non-magnetic metals, of which only Cu's had a grain boundary, other starts lowered none by more than 0.13 eV, except Co in Au (0.7 eV). At the twist boundaries of Ti and hcp Co, the k-mesh lacks some of the cell's symmetry along its long axis, which the DFT code may warn of. The effect wasn't measured.", "values": [{"property": "volume that one dissolved atom adds", "value": -1.04, "unit": "Å³"}, {"property": "free energy of segregation to the boundaries", "value": -0.117, "unit": "eV"}, {"property": "segregation energy at the deepest site that was calculated", "value": -0.185, "unit": "eV"}], "free_energy_of_segregation_eV_by_kelvin": {"400": -0.116, "500": -0.114, "600": -0.115, "700": -0.119, "800": -0.126, "900": -0.135}, "report": "Au is fcc here, with a = 4.124 Å and a bulk modulus of 153 GPa.\nIn the grain, W (in place of one Au, 12 neighbours at 2.87 Å and the next at 4.17, +1.3 µB) changes the volume by -1.04 Å³, or -6% of one Au atom's. The learned potential PET-OMat relaxed that cell, and r²SCAN relaxed it further.\nThe energy to move one W from the grain to each site, without vibrations, so that a negative one attracts it. The learned potential PET-OMat picked and first relaxed these sites, and r²SCAN in the DFT code relaxed them further wherever its forces asked for that. A site's number names a place in that clean boundary, and is the same for every solute in this metal. Its count can take in other sites that are nearly alike.\n  Σ9(221) tilt, clean 0.28 J/m² at 0 K:\n    +0.06 eV, counted as 11.8 sites/nm² (in place of one Au, 0.0 Å from site 8, with like sites only 2.91 Å apart, 12 neighbours at 2.84–2.99 Å and the next at 4.07, +1.3 µB)\n    +0.10 eV, counted as 7.8 sites/nm² (in place of one Au, 0.2 Å from site 4, with like sites only 2.92 Å apart, 11 neighbours at 2.80–2.90 Å and the next at 3.80, +1.3 µB)\n    +0.12 eV, counted as 3.9 sites/nm² (in place of one Au, 0.0 Å from site 10, with like sites only 2.92 Å apart, 12 neighbours at 2.82–2.91 Å and the next at 4.12, +1.4 µB)\n  Σ11(113) tilt, clean 0.12 J/m² at 0 K:\n    -0.07 eV, counted as 14.2 sites/nm² (in place of one Au, 0.0 Å from site 2, with like sites only 2.92 Å apart, 12 neighbours at 2.81–2.93 Å and the next at 4.14, +1.1 µB)\n    +0.01 eV, counted as 7.1 sites/nm² (in place of one Au, 0.0 Å from site 4, with like sites only 2.86 Å apart, 12 neighbours at 2.83–2.92 Å and the next at 4.07, +1.1 µB)\n    +0.14 eV, counted as 14.2 sites/nm² (in place of one Au, 0.0 Å from site 1, with like sites only 2.75 Å apart, 11 neighbours at 2.70–2.92 Å and the next at 4.06, +1.2 µB)\n  Σ5(100) twist, clean 0.32 J/m² at 0 K:\n    -0.19 eV, counted as 4.7 sites/nm² (in place of one Au, 0.1 Å from site 3, 12 neighbours at 2.81–3.00 Å and the next at 4.11, +0.9 µB)\n    -0.15 eV, counted as 14.1 sites/nm² (in place of one Au, 0.0 Å from site 4, with like sites only 2.85 Å apart, 12 neighbours at 2.81–2.99 Å and the next at 4.13, +1.0 µB)\n    -0.05 eV, counted as 4.7 sites/nm² (in place of one Au, 0.0 Å from site 5, 12 neighbours at 2.84–2.87 Å and the next at 4.17, +0.9 µB)\n    Sites set aside, since the metal stayed rebuilt in the potential once the solute was gone: 1.\nTo the three boundaries together, at 650 K and a quarter of a monolayer, the free energy of segregation is -0.12 eV. It would be -0.12 without the vibrations and thermal expansion, which are the learned potential's, on the structures that it relaxed.", "cells": [{"cell": "clean grain", "dft_version": "0.2.0", "k_mesh": [6, 6, 6], "energy_eV": -1421658.4147126144, "stress_GPa": [[-0.0061, 0.0, 0.0], [0.0, -0.0061, 0.0], [0.0, 0.0, -0.0061]], "total_site_moment_bohr_magnetons": 0.0, "start_made_by": "the ideal lattice", "start_angstrom": {"symbols": ["Au", "Au", "Au", "Au", "Au", "Au", "Au", "Au", "Au", "Au", "Au", "Au", "Au", "Au", "Au", "Au", "Au", "Au", "Au", "Au", "Au", "Au", "Au", "Au", "Au", "Au", "Au", "Au", "Au", "Au", "Au", "Au", "Au", "Au", "Au", "Au", "Au", "Au", "Au", "Au", "Au", "Au", "Au", "Au", "Au", "Au", "Au", "Au", "Au", "Au", "Au", "Au", "Au", "Au", "Au", "Au", "Au", "Au", "Au", "Au", "Au", "Au", "Au", "Au", "Au", "Au", "Au", "Au", "Au", "Au", "Au", "Au", "Au", "Au", "Au", "Au", "Au", "Au", "Au", "Au", "Au", "Au", "Au", "Au", "Au", "Au", "Au", "Au", "Au", "Au", "Au", "Au", "Au", "Au", "Au", "Au", "Au", "Au", "Au", "Au", "Au", "Au", "Au", "Au", "Au", "Au", "Au", "Au"], "cell": [[12.3729, 0.0, 0.0], [0.0, 12.3729, 0.0], [0.0, 0.0, 12.3729]], "positions": [[0.0, 0.0, 0.0], [0.0, 2.06215, 2.06215], [2.06215, 0.0, 2.06215], [2.06215, 2.06215, 0.0], [0.0, 0.0, 4.1243], [0.0, 2.06215, 6.18645], [2.06215, 0.0, 6.18645], [2.06215, 2.06215, 4.1243], [0.0, 0.0, 8.2486], [0.0, 2.06215, 10.31075], [2.06215, 0.0, 10.31075], [2.06215, 2.06215, 8.2486], [0.0, 4.1243, 0.0], [0.0, 6.18645, 2.06215], [2.06215, 4.1243, 2.06215], [2.06215, 6.18645, 0.0], [0.0, 4.1243, 4.1243], [0.0, 6.18645, 6.18645], [2.06215, 4.1243, 6.18645], [2.06215, 6.18645, 4.1243], [0.0, 4.1243, 8.2486], [0.0, 6.18645, 10.31075], [2.06215, 4.1243, 10.31075], [2.06215, 6.18645, 8.2486], [0.0, 8.2486, 0.0], [0.0, 10.31075, 2.06215], [2.06215, 8.2486, 2.06215], [2.06215, 10.31075, 0.0], [0.0, 8.2486, 4.1243], [0.0, 10.31075, 6.18645], [2.06215, 8.2486, 6.18645], [2.06215, 10.31075, 4.1243], [0.0, 8.2486, 8.2486], [0.0, 10.31075, 10.31075], [2.06215, 8.2486, 10.31075], [2.06215, 10.31075, 8.2486], [4.1243, 0.0, 0.0], [4.1243, 2.06215, 2.06215], [6.18645, 0.0, 2.06215], [6.18645, 2.06215, 0.0], [4.1243, 0.0, 4.1243], [4.1243, 2.06215, 6.18645], [6.18645, 0.0, 6.18645], [6.18645, 2.06215, 4.1243], [4.1243, 0.0, 8.2486], [4.1243, 2.06215, 10.31075], [6.18645, 0.0, 10.31075], [6.18645, 2.06215, 8.2486], [4.1243, 4.1243, 0.0], [4.1243, 6.18645, 2.06215], [6.18645, 4.1243, 2.06215], [6.18645, 6.18645, 0.0], [4.1243, 4.1243, 4.1243], [4.1243, 6.18645, 6.18645], [6.18645, 4.1243, 6.18645], [6.18645, 6.18645, 4.1243], [4.1243, 4.1243, 8.2486], [4.1243, 6.18645, 10.31075], [6.18645, 4.1243, 10.31075], [6.18645, 6.18645, 8.2486], [4.1243, 8.2486, 0.0], [4.1243, 10.31075, 2.06215], [6.18645, 8.2486, 2.06215], [6.18645, 10.31075, 0.0], [4.1243, 8.2486, 4.1243], [4.1243, 10.31075, 6.18645], [6.18645, 8.2486, 6.18645], [6.18645, 10.31075, 4.1243], [4.1243, 8.2486, 8.2486], [4.1243, 10.31075, 10.31075], [6.18645, 8.2486, 10.31075], [6.18645, 10.31075, 8.2486], [8.2486, 0.0, 0.0], [8.2486, 2.06215, 2.06215], [10.31075, 0.0, 2.06215], [10.31075, 2.06215, 0.0], [8.2486, 0.0, 4.1243], [8.2486, 2.06215, 6.18645], [10.31075, 0.0, 6.18645], [10.31075, 2.06215, 4.1243], [8.2486, 0.0, 8.2486], [8.2486, 2.06215, 10.31075], [10.31075, 0.0, 10.31075], [10.31075, 2.06215, 8.2486], [8.2486, 4.1243, 0.0], [8.2486, 6.18645, 2.06215], [10.31075, 4.1243, 2.06215], [10.31075, 6.18645, 0.0], [8.2486, 4.1243, 4.1243], [8.2486, 6.18645, 6.18645], [10.31075, 4.1243, 6.18645], [10.31075, 6.18645, 4.1243], [8.2486, 4.1243, 8.2486], [8.2486, 6.18645, 10.31075], [10.31075, 4.1243, 10.31075], [10.31075, 6.18645, 8.2486], [8.2486, 8.2486, 0.0], [8.2486, 10.31075, 2.06215], [10.31075, 8.2486, 2.06215], [10.31075, 10.31075, 0.0], [8.2486, 8.2486, 4.1243], [8.2486, 10.31075, 6.18645], [10.31075, 8.2486, 6.18645], [10.31075, 10.31075, 4.1243], [8.2486, 8.2486, 8.2486], [8.2486, 10.31075, 10.31075], [10.31075, 8.2486, 10.31075], [10.31075, 10.31075, 8.2486]]}, "relaxed_by_dft_angstrom": {"symbols": ["Au", "Au", "Au", "Au", "Au", "Au", "Au", "Au", "Au", "Au", "Au", "Au", "Au", "Au", "Au", "Au", "Au", "Au", "Au", "Au", "Au", "Au", "Au", "Au", "Au", "Au", "Au", "Au", "Au", "Au", "Au", "Au", "Au", "Au", "Au", "Au", "Au", "Au", "Au", "Au", "Au", "Au", "Au", "Au", "Au", "Au", "Au", "Au", "Au", "Au", "Au", "Au", "Au", "Au", "Au", "Au", "Au", "Au", "Au", "Au", "Au", "Au", "Au", "Au", "Au", "Au", "Au", "Au", "Au", "Au", "Au", "Au", "Au", "Au", "Au", "Au", "Au", "Au", "Au", "Au", "Au", "Au", "Au", "Au", "Au", "Au", "Au", "Au", "Au", "Au", "Au", "Au", "Au", "Au", "Au", "Au", "Au", "Au", "Au", "Au", "Au", "Au", "Au", "Au", "Au", "Au", "Au", "Au"], "cell": [[12.3729, 0.0, 0.0], [0.0, 12.3729, 0.0], [0.0, 0.0, 12.3729]], "positions": [[0.0, 0.0, 0.0], [0.0, 2.06215, 2.06215], [2.06215, 0.0, 2.06215], [2.06215, 2.06215, 0.0], [0.0, 0.0, 4.1243], [0.0, 2.06215, 6.18645], [2.06215, 0.0, 6.18645], [2.06215, 2.06215, 4.1243], [0.0, 0.0, 8.2486], [0.0, 2.06215, 10.31075], [2.06215, 0.0, 10.31075], [2.06215, 2.06215, 8.2486], [0.0, 4.1243, 0.0], [0.0, 6.18645, 2.06215], [2.06215, 4.1243, 2.06215], [2.06215, 6.18645, 0.0], [0.0, 4.1243, 4.1243], [0.0, 6.18645, 6.18645], [2.06215, 4.1243, 6.18645], [2.06215, 6.18645, 4.1243], [0.0, 4.1243, 8.2486], [0.0, 6.18645, 10.31075], [2.06215, 4.1243, 10.31075], [2.06215, 6.18645, 8.2486], [0.0, 8.2486, 0.0], [0.0, 10.31075, 2.06215], [2.06215, 8.2486, 2.06215], [2.06215, 10.31075, 0.0], [0.0, 8.2486, 4.1243], [0.0, 10.31075, 6.18645], [2.06215, 8.2486, 6.18645], [2.06215, 10.31075, 4.1243], [0.0, 8.2486, 8.2486], [0.0, 10.31075, 10.31075], [2.06215, 8.2486, 10.31075], [2.06215, 10.31075, 8.2486], [4.1243, 0.0, 0.0], [4.1243, 2.06215, 2.06215], [6.18645, 0.0, 2.06215], [6.18645, 2.06215, 0.0], [4.1243, 0.0, 4.1243], [4.1243, 2.06215, 6.18645], [6.18645, 0.0, 6.18645], [6.18645, 2.06215, 4.1243], [4.1243, 0.0, 8.2486], [4.1243, 2.06215, 10.31075], [6.18645, 0.0, 10.31075], [6.18645, 2.06215, 8.2486], [4.1243, 4.1243, 0.0], [4.1243, 6.18645, 2.06215], [6.18645, 4.1243, 2.06215], [6.18645, 6.18645, 0.0], [4.1243, 4.1243, 4.1243], [4.1243, 6.18645, 6.18645], [6.18645, 4.1243, 6.18645], [6.18645, 6.18645, 4.1243], [4.1243, 4.1243, 8.2486], [4.1243, 6.18645, 10.31075], [6.18645, 4.1243, 10.31075], [6.18645, 6.18645, 8.2486], [4.1243, 8.2486, 0.0], [4.1243, 10.31075, 2.06215], [6.18645, 8.2486, 2.06215], [6.18645, 10.31075, 0.0], [4.1243, 8.2486, 4.1243], [4.1243, 10.31075, 6.18645], [6.18645, 8.2486, 6.18645], [6.18645, 10.31075, 4.1243], [4.1243, 8.2486, 8.2486], [4.1243, 10.31075, 10.31075], [6.18645, 8.2486, 10.31075], [6.18645, 10.31075, 8.2486], [8.2486, 0.0, 0.0], [8.2486, 2.06215, 2.06215], [10.31075, 0.0, 2.06215], [10.31075, 2.06215, 0.0], [8.2486, 0.0, 4.1243], [8.2486, 2.06215, 6.18645], [10.31075, 0.0, 6.18645], [10.31075, 2.06215, 4.1243], [8.2486, 0.0, 8.2486], [8.2486, 2.06215, 10.31075], [10.31075, 0.0, 10.31075], [10.31075, 2.06215, 8.2486], [8.2486, 4.1243, 0.0], [8.2486, 6.18645, 2.06215], [10.31075, 4.1243, 2.06215], [10.31075, 6.18645, 0.0], [8.2486, 4.1243, 4.1243], [8.2486, 6.18645, 6.18645], [10.31075, 4.1243, 6.18645], [10.31075, 6.18645, 4.1243], [8.2486, 4.1243, 8.2486], [8.2486, 6.18645, 10.31075], [10.31075, 4.1243, 10.31075], [10.31075, 6.18645, 8.2486], [8.2486, 8.2486, 0.0], [8.2486, 10.31075, 2.06215], [10.31075, 8.2486, 2.06215], [10.31075, 10.31075, 0.0], [8.2486, 8.2486, 4.1243], [8.2486, 10.31075, 6.18645], [10.31075, 8.2486, 6.18645], [10.31075, 10.31075, 4.1243], [8.2486, 8.2486, 8.2486], [8.2486, 10.31075, 10.31075], [10.31075, 8.2486, 10.31075], [10.31075, 10.31075, 8.2486]]}}, {"cell": "grain with one W", "site": "in place of one Au, 12 neighbours at 2.87 Å and the next at 4.17, +1.3 µB", "energy_from_the_grain_eV": 0.0, "dft_version": "0.2.0", "k_mesh": [6, 6, 6], "energy_eV": -1418889.9138654405, "stress_GPa": [[0.0778, 0.0, -0.0], [0.0, 0.0778, -0.0], [-0.0, -0.0, 0.0778]], "total_site_moment_bohr_magnetons": 1.83, "start_made_by": "relaxation in the learned potential PET-OMat", "start_angstrom": {"symbols": ["W", "Au", "Au", "Au", "Au", "Au", "Au", "Au", "Au", "Au", "Au", "Au", "Au", "Au", "Au", "Au", "Au", "Au", "Au", "Au", "Au", "Au", "Au", "Au", "Au", "Au", "Au", "Au", "Au", "Au", "Au", "Au", "Au", "Au", "Au", "Au", "Au", "Au", "Au", "Au", "Au", "Au", "Au", "Au", "Au", "Au", "Au", "Au", "Au", "Au", "Au", "Au", "Au", "Au", "Au", "Au", "Au", "Au", "Au", "Au", "Au", "Au", "Au", "Au", "Au", "Au", "Au", "Au", "Au", "Au", "Au", "Au", "Au", "Au", "Au", "Au", "Au", "Au", "Au", "Au", "Au", "Au", "Au", "Au", "Au", "Au", "Au", "Au", "Au", "Au", "Au", "Au", "Au", "Au", "Au", "Au", "Au", "Au", "Au", "Au", "Au", "Au", "Au", "Au", "Au", "Au", "Au", "Au"], "cell": [[12.3729, 0.0, 0.0], [0.0, 12.3729, 0.0], [0.0, 0.0, 12.3729]], "positions": [[0.001141, 0.002503, 0.005775], [0.001141, 2.021139, 2.024411], [2.019778, 0.002503, 2.024411], [2.019778, 2.021139, 0.005775], [0.001141, 0.002503, 4.193595], [0.001141, 2.088383, 6.192225], [2.087021, 0.002503, 6.192225], [2.056856, 2.058218, 4.121055], [0.001141, 0.002503, 8.190855], [0.001141, 2.021139, 10.360039], [2.019778, 0.002503, 10.360039], [2.056856, 2.058218, 8.263395], [0.001141, 4.190323, 0.005775], [0.001141, 6.188953, 2.091655], [2.056856, 4.117783, 2.06149], [2.087021, 6.188953, 0.005775], [0.001141, 4.113098, 4.11637], [0.001141, 6.188953, 6.192225], [2.06527, 4.128758, 6.192225], [2.06527, 6.188953, 4.13203], [0.001141, 4.113098, 8.26808], [0.001141, 6.188953, 10.292795], [2.056856, 4.117783, 10.32296], [2.06527, 6.188953, 8.25242], [0.001141, 8.187583, 0.005775], [0.001141, 10.356767, 2.024411], [2.056856, 8.260123, 2.06149], [2.019778, 10.356767, 0.005775], [0.001141, 8.264808, 4.11637], [0.001141, 10.289523, 6.192225], [2.06527, 8.249148, 6.192225], [2.056856, 10.319688, 4.121055], [0.001141, 8.264808, 8.26808], [0.001141, 10.356767, 10.360039], [2.056856, 8.260123, 10.32296], [2.056856, 10.319688, 8.263395], [4.188961, 0.002503, 0.005775], [4.116422, 2.058218, 2.06149], [6.187591, 0.002503, 2.091655], [6.187591, 2.088383, 0.005775], [4.111736, 0.002503, 4.11637], [4.127396, 2.066632, 6.192225], [6.187591, 0.002503, 6.192225], [6.187591, 2.066632, 4.13203], [4.111736, 0.002503, 8.26808], [4.116422, 2.058218, 10.32296], [6.187591, 0.002503, 10.292795], [6.187591, 2.066632, 8.25242], [4.111736, 4.113098, 0.005775], [4.127396, 6.188953, 2.069904], [6.187591, 4.128758, 2.069904], [6.187591, 6.188953, 0.005775], [4.121116, 4.122478, 4.12575], [4.12695, 6.188953, 6.192225], [6.187591, 4.128312, 6.192225], [6.187591, 6.188953, 4.131584], [4.121116, 4.122478, 8.2587], [4.127396, 6.188953, 10.314546], [6.187591, 4.128758, 10.314546], [6.187591, 6.188953, 8.252866], [4.111736, 8.264808, 0.005775], [4.116422, 10.319688, 2.06149], [6.187591, 8.249148, 2.069904], [6.187591, 10.289523, 0.005775], [4.121116, 8.255428, 4.12575], [4.127396, 10.311274, 6.192225], [6.187591, 8.249594, 6.192225], [6.187591, 10.311274, 4.13203], [4.121116, 8.255428, 8.2587], [4.116422, 10.319688, 10.32296], [6.187591, 8.249148, 10.314546], [6.187591, 10.311274, 8.25242], [8.186221, 0.002503, 0.005775], [8.258761, 2.058218, 2.06149], [10.355405, 0.002503, 2.024411], [10.355405, 2.021139, 0.005775], [8.263447, 0.002503, 4.11637], [8.247787, 2.066632, 6.192225], [10.288162, 0.002503, 6.192225], [10.318327, 2.058218, 4.121055], [8.263447, 0.002503, 8.26808], [8.258761, 2.058218, 10.32296], [10.355405, 0.002503, 10.360039], [10.318327, 2.058218, 8.263395], [8.263447, 4.113098, 0.005775], [8.247787, 6.188953, 2.069904], [10.318327, 4.117783, 2.06149], [10.288162, 6.188953, 0.005775], [8.254066, 4.122478, 4.12575], [8.248233, 6.188953, 6.192225], [10.309913, 4.128758, 6.192225], [10.309913, 6.188953, 4.13203], [8.254066, 4.122478, 8.2587], [8.247787, 6.188953, 10.314546], [10.318327, 4.117783, 10.32296], [10.309913, 6.188953, 8.25242], [8.263447, 8.264808, 0.005775], [8.258761, 10.319688, 2.06149], [10.318327, 8.260123, 2.06149], [10.355405, 10.356767, 0.005775], [8.254066, 8.255428, 4.12575], [8.247787, 10.311274, 6.192225], [10.309913, 8.249148, 6.192225], [10.318327, 10.319688, 4.121055], [8.254066, 8.255428, 8.2587], [8.258761, 10.319688, 10.32296], [10.318327, 8.260123, 10.32296], [10.318327, 10.319688, 8.263395]]}, "relaxed_by_dft_angstrom": {"symbols": ["W", "Au", "Au", "Au", "Au", "Au", "Au", "Au", "Au", "Au", "Au", "Au", "Au", "Au", "Au", "Au", "Au", "Au", "Au", "Au", "Au", "Au", "Au", "Au", "Au", "Au", "Au", "Au", "Au", "Au", "Au", "Au", "Au", "Au", "Au", "Au", "Au", "Au", "Au", "Au", "Au", "Au", "Au", "Au", "Au", "Au", "Au", "Au", "Au", "Au", "Au", "Au", "Au", "Au", "Au", "Au", "Au", "Au", "Au", "Au", "Au", "Au", "Au", "Au", "Au", "Au", "Au", "Au", "Au", "Au", "Au", "Au", "Au", "Au", "Au", "Au", "Au", "Au", "Au", "Au", "Au", "Au", "Au", "Au", "Au", "Au", "Au", "Au", "Au", "Au", "Au", "Au", "Au", "Au", "Au", "Au", "Au", "Au", "Au", "Au", "Au", "Au", "Au", "Au", "Au", "Au", "Au", "Au"], "cell": [[12.3729, 0.0, 0.0], [0.0, 12.3729, 0.0], [0.0, 0.0, 12.3729]], "positions": [[0.001141, 0.002503, 0.005775], [0.001141, 2.0304, 2.033672], [2.029038, 0.002503, 2.033672], [2.029038, 2.0304, 0.005775], [0.001141, 0.002503, 4.172735], [0.001141, 2.078059, 6.192225], [2.076698, 0.002503, 6.192225], [2.06026, 2.061622, 4.124256], [0.001141, 0.002503, 8.211715], [0.001141, 2.0304, 10.350778], [2.029038, 0.002503, 10.350778], [2.06026, 2.061622, 8.260194], [0.001141, 4.169463, 0.005775], [0.001141, 6.188953, 2.081331], [2.06026, 4.120984, 2.064894], [2.076698, 6.188953, 0.005775], [0.001141, 4.11238, 4.115652], [0.001141, 6.188953, 6.192225], [2.061412, 4.128194, 6.192225], [2.061412, 6.188953, 4.131466], [0.001141, 4.11238, 8.268798], [0.001141, 6.188953, 10.303119], [2.06026, 4.120984, 10.319556], [2.061412, 6.188953, 8.252984], [0.001141, 8.208443, 0.005775], [0.001141, 10.347506, 2.033672], [2.06026, 8.256922, 2.064894], [2.029038, 10.347506, 0.005775], [0.001141, 8.265526, 4.115652], [0.001141, 10.299847, 6.192225], [2.061412, 8.249712, 6.192225], [2.06026, 10.316284, 4.124256], [0.001141, 8.265526, 8.268798], [0.001141, 10.347506, 10.350778], [2.06026, 8.256922, 10.319556], [2.06026, 10.316284, 8.260194], [4.168102, 0.002503, 0.005775], [4.119622, 2.061622, 2.064894], [6.187591, 0.002503, 2.081331], [6.187591, 2.078059, 0.005775], [4.111019, 0.002503, 4.115652], [4.126832, 2.062774, 6.192225], [6.187591, 0.002503, 6.192225], [6.187591, 2.062774, 4.131466], [4.111019, 0.002503, 8.268798], [4.119622, 2.061622, 10.319556], [6.187591, 0.002503, 10.303119], [6.187591, 2.062774, 8.252984], [4.111019, 4.11238, 0.005775], [4.126832, 6.188953, 2.066046], [6.187591, 4.128194, 2.066046], [6.187591, 6.188953, 0.005775], [4.125233, 4.126595, 4.129867], [4.12432, 6.188953, 6.192225], [6.187591, 4.125681, 6.192225], [6.187591, 6.188953, 4.128953], [4.125233, 4.126595, 8.254583], [4.126832, 6.188953, 10.318404], [6.187591, 4.128194, 10.318404], [6.187591, 6.188953, 8.255497], [4.111019, 8.265526, 0.005775], [4.119622, 10.316284, 2.064894], [6.187591, 8.249712, 2.066046], [6.187591, 10.299847, 0.005775], [4.125233, 8.251311, 4.129867], [4.126832, 10.315132, 6.192225], [6.187591, 8.252225, 6.192225], [6.187591, 10.315132, 4.131466], [4.125233, 8.251311, 8.254583], [4.119622, 10.316284, 10.319556], [6.187591, 8.249712, 10.318404], [6.187591, 10.315132, 8.252984], [8.207081, 0.002503, 0.005775], [8.25556, 2.061622, 2.064894], [10.346144, 0.002503, 2.033672], [10.346144, 2.0304, 0.005775], [8.264164, 0.002503, 4.115652], [8.248351, 2.062774, 6.192225], [10.298485, 0.002503, 6.192225], [10.314922, 2.061622, 4.124256], [8.264164, 0.002503, 8.268798], [8.25556, 2.061622, 10.319556], [10.346144, 0.002503, 10.350778], [10.314922, 2.061622, 8.260194], [8.264164, 4.11238, 0.005775], [8.248351, 6.188953, 2.066046], [10.314922, 4.120984, 2.064894], [10.298485, 6.188953, 0.005775], [8.24995, 4.126595, 4.129867], [8.250863, 6.188953, 6.192225], [10.31377, 4.128194, 6.192225], [10.31377, 6.188953, 4.131466], [8.24995, 4.126595, 8.254583], [8.248351, 6.188953, 10.318404], [10.314922, 4.120984, 10.319556], [10.31377, 6.188953, 8.252984], [8.264164, 8.265526, 0.005775], [8.25556, 10.316284, 2.064894], [10.314922, 8.256922, 2.064894], [10.346144, 10.347506, 0.005775], [8.24995, 8.251311, 4.129867], [8.248351, 10.315132, 6.192225], [10.31377, 8.249712, 6.192225], [10.314922, 10.316284, 4.124256], [8.24995, 8.251311, 8.254583], [8.25556, 10.316284, 10.319556], [10.314922, 8.256922, 10.319556], [10.314922, 10.316284, 8.260194]]}}, {"cell": "clean Σ9(221) tilt boundary", "k_mesh": [4, 4, 2], "energy_eV": -1263693.6479817806, "stress_GPa": [[1.8215, -0.0, -0.0], [-0.0, 0.8446, -0.0224], [-0.0, -0.0224, 0.1522]], "total_site_moment_bohr_magnetons": 0.0, "start_made_by": "relaxation in the learned potential PET-OMat", "start_angstrom": {"symbols": ["Au", "Au", "Au", "Au", "Au", "Au", "Au", "Au", "Au", "Au", "Au", "Au", "Au", "Au", "Au", "Au", "Au", "Au", "Au", "Au", "Au", "Au", "Au", "Au", "Au", "Au", "Au", "Au", "Au", "Au", "Au", "Au", "Au", "Au", "Au", "Au", "Au", "Au", "Au", "Au", "Au", "Au", "Au", "Au", "Au", "Au", "Au", "Au", "Au", "Au", "Au", "Au", "Au", "Au", "Au", "Au", "Au", "Au", "Au", "Au", "Au", "Au", "Au", "Au", "Au", "Au", "Au", "Au", "Au", "Au", "Au", "Au", "Au", "Au", "Au", "Au", "Au", "Au", "Au", "Au", "Au", "Au", "Au", "Au", "Au", "Au", "Au", "Au", "Au", "Au", "Au", "Au", "Au", "Au", "Au", "Au"], "cell": [[8.748961, -0.0, -0.0], [-0.0, 8.748961, -0.0], [-0.0, 0.874896, 22.723757]], "positions": [[0.733412, 8.960013, 17.651786], [2.191572, 2.654693, 18.190773], [0.733412, 5.008933, 18.8799], [2.191572, 7.443583, 19.701152], [0.733412, 1.157521, 20.371398], [2.191572, 3.588873, 20.951993], [0.733412, 5.997183, 21.730097], [2.191572, 8.419217, 22.417087], [0.733412, 1.274692, 0.333305], [2.191572, 3.696726, 1.020296], [0.733412, 6.105035, 1.798399], [2.191572, 8.536388, 2.378995], [0.733412, 2.250326, 3.049241], [2.191572, 4.684976, 3.870492], [0.733412, 7.039216, 4.559619], [2.191572, 0.733896, 5.098607], [2.191572, 6.579051, 16.989356], [0.733412, 2.227644, 15.759791], [2.191572, 4.598527, 15.063931], [0.733412, 7.06246, 14.569688], [2.191572, 0.665099, 13.858661], [0.733412, 3.07793, 13.030464], [2.191572, 5.591557, 12.386317], [0.733412, 8.031318, 11.790418], [2.191572, 1.662591, 10.959975], [0.733412, 4.102352, 10.364076], [2.191572, 6.615979, 9.719929], [0.733412, 9.02881, 8.891731], [2.191572, 2.631449, 8.180705], [0.733412, 5.095382, 7.686462], [2.191572, 7.466265, 6.990602], [0.733412, 3.114858, 5.761037], [3.649732, 8.960013, 17.651786], [5.107893, 2.654693, 18.190773], [3.649732, 5.008933, 18.8799], [5.107893, 7.443583, 19.701152], [3.649732, 1.157521, 20.371398], [5.107893, 3.588873, 20.951993], [3.649732, 5.997183, 21.730097], [5.107893, 8.419217, 22.417087], [3.649732, 1.274692, 0.333305], [5.107893, 3.696726, 1.020296], [3.649732, 6.105035, 1.798399], [5.107893, 8.536388, 2.378995], [3.649732, 2.250326, 3.049241], [5.107893, 4.684976, 3.870492], [3.649732, 7.039216, 4.559619], [5.107893, 0.733896, 5.098607], [5.107893, 6.579051, 16.989356], [3.649732, 2.227644, 15.759791], [5.107893, 4.598527, 15.063931], [3.649732, 7.06246, 14.569688], [5.107893, 0.665099, 13.858661], [3.649732, 3.07793, 13.030464], [5.107893, 5.591557, 12.386317], [3.649732, 8.031318, 11.790418], [5.107893, 1.662591, 10.959975], [3.649732, 4.102352, 10.364076], [5.107893, 6.615979, 9.719929], [3.649732, 9.02881, 8.891731], [5.107893, 2.631449, 8.180705], [3.649732, 5.095382, 7.686462], [5.107893, 7.466265, 6.990602], [3.649732, 3.114858, 5.761037], [6.566053, 8.960013, 17.651786], [8.024213, 2.654693, 18.190773], [6.566053, 5.008933, 18.8799], [8.024213, 7.443583, 19.701152], [6.566053, 1.157521, 20.371398], [8.024213, 3.588873, 20.951993], [6.566053, 5.997183, 21.730097], [8.024213, 8.419217, 22.417087], [6.566053, 1.274692, 0.333305], [8.024213, 3.696726, 1.020296], [6.566053, 6.105035, 1.798399], [8.024213, 8.536388, 2.378995], [6.566053, 2.250326, 3.049241], [8.024213, 4.684976, 3.870492], [6.566053, 7.039216, 4.559619], [8.024213, 0.733896, 5.098607], [8.024213, 6.579051, 16.989356], [6.566053, 2.227644, 15.759791], [8.024213, 4.598527, 15.063931], [6.566053, 7.06246, 14.569688], [8.024213, 0.665099, 13.858661], [6.566053, 3.07793, 13.030464], [8.024213, 5.591557, 12.386317], [6.566053, 8.031318, 11.790418], [8.024213, 1.662591, 10.959975], [6.566053, 4.102352, 10.364076], [8.024213, 6.615979, 9.719929], [6.566053, 9.02881, 8.891731], [8.024213, 2.631449, 8.180705], [6.566053, 5.095382, 7.686462], [8.024213, 7.466265, 6.990602], [6.566053, 3.114858, 5.761037]]}, "relaxed_by_dft_angstrom": {"symbols": ["Au", "Au", "Au", "Au", "Au", "Au", "Au", "Au", "Au", "Au", "Au", "Au", "Au", "Au", "Au", "Au", "Au", "Au", "Au", "Au", "Au", "Au", "Au", "Au", "Au", "Au", "Au", "Au", "Au", "Au", "Au", "Au", "Au", "Au", "Au", "Au", "Au", "Au", "Au", "Au", "Au", "Au", "Au", "Au", "Au", "Au", "Au", "Au", "Au", "Au", "Au", "Au", "Au", "Au", "Au", "Au", "Au", "Au", "Au", "Au", "Au", "Au", "Au", "Au", "Au", "Au", "Au", "Au", "Au", "Au", "Au", "Au", "Au", "Au", "Au", "Au", "Au", "Au", "Au", "Au", "Au", "Au", "Au", "Au", "Au", "Au", "Au", "Au", "Au", "Au", "Au", "Au", "Au", "Au", "Au", "Au"], "cell": [[8.748961, 0.0, 0.0], [0.0, 8.748961, 0.0], [0.0, 0.874896, 22.723757]], "positions": [[0.733412, 8.955521, 17.629233], [2.191572, 2.656861, 18.177018], [0.733412, 5.007063, 18.882518], [2.191572, 7.455437, 19.694462], [0.733412, 1.166417, 20.348328], [2.191572, 3.591299, 20.96301], [0.733412, 6.002419, 21.722182], [2.191572, 8.431066, 22.413244], [0.733412, 1.262843, 0.337149], [2.191572, 3.69149, 1.02821], [0.733412, 6.10261, 1.787383], [2.191572, 8.527492, 2.402065], [0.733412, 2.238472, 3.055931], [2.191572, 4.686846, 3.867875], [0.733412, 7.037048, 4.573375], [2.191572, 0.738388, 5.12116], [2.191572, 6.568374, 16.993431], [0.733412, 2.22723, 15.748321], [2.191572, 4.59751, 15.075037], [0.733412, 7.068918, 14.577137], [2.191572, 0.666951, 13.856788], [0.733412, 3.088457, 13.025806], [2.191572, 5.590352, 12.39871], [0.733412, 8.030089, 11.785881], [2.191572, 1.66382, 10.964511], [0.733412, 4.103557, 10.351683], [2.191572, 6.605452, 9.724587], [0.733412, 9.026958, 8.893605], [2.191572, 2.624991, 8.173255], [0.733412, 5.096399, 7.675355], [2.191572, 7.466679, 7.002071], [0.733412, 3.125535, 5.756962], [3.649732, 8.955521, 17.629233], [5.107893, 2.656861, 18.177018], [3.649732, 5.007063, 18.882518], [5.107893, 7.455437, 19.694462], [3.649732, 1.166417, 20.348328], [5.107893, 3.591299, 20.96301], [3.649732, 6.002419, 21.722182], [5.107893, 8.431066, 22.413244], [3.649732, 1.262843, 0.337149], [5.107893, 3.69149, 1.02821], [3.649732, 6.10261, 1.787383], [5.107893, 8.527492, 2.402065], [3.649732, 2.238472, 3.055931], [5.107893, 4.686846, 3.867875], [3.649732, 7.037048, 4.573375], [5.107893, 0.738388, 5.12116], [5.107893, 6.568374, 16.993431], [3.649732, 2.22723, 15.748321], [5.107893, 4.59751, 15.075037], [3.649732, 7.068918, 14.577137], [5.107893, 0.666951, 13.856788], [3.649732, 3.088457, 13.025806], [5.107893, 5.590352, 12.39871], [3.649732, 8.030089, 11.785881], [5.107893, 1.66382, 10.964511], [3.649732, 4.103557, 10.351683], [5.107893, 6.605452, 9.724587], [3.649732, 9.026958, 8.893605], [5.107893, 2.624991, 8.173255], [3.649732, 5.096399, 7.675355], [5.107893, 7.466679, 7.002071], [3.649732, 3.125535, 5.756962], [6.566053, 8.955521, 17.629233], [8.024213, 2.656861, 18.177018], [6.566053, 5.007063, 18.882518], [8.024213, 7.455437, 19.694462], [6.566053, 1.166417, 20.348328], [8.024213, 3.591299, 20.96301], [6.566053, 6.002419, 21.722182], [8.024213, 8.431066, 22.413244], [6.566053, 1.262843, 0.337149], [8.024213, 3.69149, 1.02821], [6.566053, 6.10261, 1.787383], [8.024213, 8.527492, 2.402065], [6.566053, 2.238472, 3.055931], [8.024213, 4.686846, 3.867875], [6.566053, 7.037048, 4.573375], [8.024213, 0.738388, 5.12116], [8.024213, 6.568374, 16.993431], [6.566053, 2.22723, 15.748321], [8.024213, 4.59751, 15.075037], [6.566053, 7.068918, 14.577137], [8.024213, 0.666951, 13.856788], [6.566053, 3.088457, 13.025806], [8.024213, 5.590352, 12.39871], [6.566053, 8.030089, 11.785881], [8.024213, 1.66382, 10.964511], [6.566053, 4.103557, 10.351683], [8.024213, 6.605452, 9.724587], [6.566053, 9.026958, 8.893605], [8.024213, 2.624991, 8.173255], [6.566053, 5.096399, 7.675355], [8.024213, 7.466679, 7.002071], [6.566053, 3.125535, 5.756962]]}}, {"cell": "Σ9(221) tilt boundary with one W", "site": "in place of one Au, 0.0 Å from site 8, with like sites only 2.91 Å apart, 12 neighbours at 2.84–2.99 Å and the next at 4.07, +1.3 µB", "energy_from_the_grain_eV": 0.059, "dft_version": "0.2.0", "k_mesh": [4, 4, 2], "energy_eV": -1260925.0880516316, "stress_GPa": [[1.8079, -0.0, -0.0], [-0.0, 0.9023, 0.013], [-0.0, 0.013, 0.2899]], "total_site_moment_bohr_magnetons": 1.66, "start_made_by": "relaxation in the learned potential PET-OMat", "start_angstrom": {"symbols": ["Au", "Au", "Au", "Au", "Au", "Au", "Au", "Au", "Au", "Au", "Au", "Au", "Au", "Au", "Au", "Au", "Au", "Au", "Au", "Au", "Au", "Au", "Au", "Au", "Au", "Au", "Au", "Au", "Au", "Au", "Au", "Au", "Au", "Au", "Au", "Au", "Au", "Au", "Au", "Au", "Au", "Au", "Au", "Au", "Au", "Au", "Au", "Au", "Au", "Au", "Au", "Au", "Au", "Au", "Au", "Au", "Au", "Au", "Au", "Au", "Au", "Au", "Au", "Au", "Au", "Au", "Au", "Au", "Au", "Au", "Au", "Au", "Au", "Au", "Au", "Au", "Au", "Au", "Au", "Au", "Au", "Au", "Au", "Au", "Au", "Au", "Au", "W", "Au", "Au", "Au", "Au", "Au", "Au", "Au", "Au"], "cell": [[8.748961, 0.0, 0.0], [0.0, 8.748961, 0.0], [0.0, 0.874896, 22.723757]], "positions": [[0.736658, 8.967683, 17.630408], [2.192516, 2.673783, 18.171789], [0.73053, 5.016754, 18.883653], [2.192516, 7.460843, 19.699916], [0.734136, 1.170666, 20.350611], [2.192516, 3.592336, 20.97092], [0.734667, 6.002583, 21.728609], [2.192516, 8.431678, 22.419387], [0.732208, 1.26264, 0.342645], [2.192516, 3.688702, 1.038954], [0.733802, 6.09871, 1.794342], [2.192516, 8.530737, 2.406586], [0.733004, 2.239441, 3.068734], [2.192516, 4.68926, 3.884029], [0.729808, 7.040697, 4.570617], [2.192516, 0.73776, 5.126985], [2.192516, 6.565951, 17.009767], [0.726698, 2.215827, 15.729323], [2.192516, 4.601674, 15.079142], [0.753333, 7.098833, 14.620957], [2.192516, 0.678615, 13.825485], [0.728591, 3.113076, 13.030788], [2.192516, 5.611042, 12.408079], [0.692422, 8.014478, 11.789543], [2.192516, 1.644087, 10.973425], [0.718999, 4.08812, 10.375891], [2.192516, 6.620422, 9.735993], [0.760576, 9.047707, 8.844187], [2.192516, 2.662478, 8.201725], [0.726048, 5.104658, 7.710219], [2.192516, 7.440836, 6.9887], [0.738224, 3.130888, 5.776212], [3.648374, 8.967683, 17.630408], [5.105507, 2.671427, 18.164004], [3.654503, 5.016754, 18.883653], [5.10811, 7.463043, 19.700362], [3.650896, 1.170666, 20.350611], [5.108423, 3.594647, 20.958443], [3.650366, 6.002583, 21.728609], [5.108541, 8.431343, 22.42537], [3.652825, 1.26264, 0.342645], [5.109648, 3.688426, 1.032444], [3.651231, 6.09871, 1.794342], [5.109468, 8.530077, 2.416283], [3.652028, 2.239441, 3.068734], [5.109909, 4.681664, 3.879417], [3.655225, 7.040697, 4.570617], [5.108922, 0.742783, 5.143325], [5.133038, 6.599066, 16.984507], [3.658335, 2.215827, 15.729323], [5.098139, 4.62049, 15.093017], [3.6317, 7.098833, 14.620957], [5.144459, 0.671435, 13.785682], [3.656441, 3.113076, 13.030788], [5.135764, 5.634818, 12.382827], [3.69261, 8.014478, 11.789543], [5.121492, 1.594247, 11.01543], [3.666034, 4.08812, 10.375891], [5.128239, 6.630228, 9.752814], [3.624456, 9.047707, 8.844187], [5.112418, 2.613425, 8.190949], [3.658984, 5.104658, 7.710219], [5.114072, 7.464043, 7.011516], [3.646808, 3.130888, 5.776212], [6.566997, 8.9832, 17.644781], [8.028486, 2.671427, 18.164004], [6.566997, 5.017347, 18.879863], [8.025884, 7.463043, 19.700362], [6.566997, 1.172315, 20.360396], [8.025571, 3.594647, 20.958443], [6.566997, 6.003983, 21.725699], [8.025452, 8.431343, 22.42537], [6.566997, 1.264616, 0.345061], [8.024346, 3.688426, 1.032444], [6.566997, 6.099555, 1.796526], [8.024525, 8.530077, 2.416283], [6.566997, 2.237805, 3.069632], [8.024084, 4.681664, 3.879417], [6.566997, 7.037701, 4.578742], [8.025071, 0.742783, 5.143325], [8.000955, 6.599066, 16.984507], [6.566997, 2.22925, 15.733577], [8.035855, 4.62049, 15.093017], [6.566997, 7.082435, 14.460594], [7.989534, 0.671435, 13.785682], [6.566997, 3.179254, 13.04921], [7.99823, 5.634818, 12.382827], [6.566997, 8.023485, 11.752561], [8.012502, 1.594247, 11.01543], [6.566997, 4.014923, 10.338106], [8.005755, 6.630228, 9.752814], [6.566997, 8.994924, 8.969411], [8.021576, 2.613425, 8.190949], [6.566997, 5.097699, 7.698917], [8.019921, 7.464043, 7.011516], [6.566997, 3.125144, 5.777397]]}, "relaxed_by_dft_angstrom": {"symbols": ["Au", "Au", "Au", "Au", "Au", "Au", "Au", "Au", "Au", "Au", "Au", "Au", "Au", "Au", "Au", "Au", "Au", "Au", "Au", "Au", "Au", "Au", "Au", "Au", "Au", "Au", "Au", "Au", "Au", "Au", "Au", "Au", "Au", "Au", "Au", "Au", "Au", "Au", "Au", "Au", "Au", "Au", "Au", "Au", "Au", "Au", "Au", "Au", "Au", "Au", "Au", "Au", "Au", "Au", "Au", "Au", "Au", "Au", "Au", "Au", "Au", "Au", "Au", "Au", "Au", "Au", "Au", "Au", "Au", "Au", "Au", "Au", "Au", "Au", "Au", "Au", "Au", "Au", "Au", "Au", "Au", "Au", "Au", "Au", "Au", "Au", "Au", "W", "Au", "Au", "Au", "Au", "Au", "Au", "Au", "Au"], "cell": [[8.748961, 0.0, 0.0], [0.0, 8.748961, 0.0], [0.0, 0.874896, 22.723757]], "positions": [[0.735605, 8.963528, 17.62415], [2.192516, 2.667305, 18.186372], [0.729902, 5.016939, 18.88671], [2.192516, 7.467242, 19.699791], [0.736263, 1.168405, 20.354119], [2.192516, 3.59696, 20.974127], [0.735596, 6.005589, 21.728073], [2.192516, 8.430222, 22.425887], [0.733245, 1.268507, 0.341013], [2.192516, 3.694106, 1.037398], [0.732575, 6.100983, 1.797147], [2.192516, 8.532787, 2.402672], [0.732279, 2.240649, 3.064846], [2.192516, 4.683486, 3.880318], [0.729066, 7.034458, 4.56949], [2.192516, 0.728552, 5.119263], [2.192516, 6.552776, 17.015746], [0.727647, 2.232054, 15.741857], [2.192516, 4.603446, 15.067664], [0.754511, 7.09317, 14.623975], [2.192516, 0.678748, 13.845432], [0.725096, 3.106017, 13.027721], [2.192516, 5.600829, 12.395427], [0.709109, 8.01747, 11.802428], [2.192516, 1.646839, 10.968111], [0.719567, 4.085938, 10.370171], [2.192516, 6.627233, 9.728838], [0.759593, 9.052714, 8.84177], [2.192516, 2.667287, 8.19249], [0.722384, 5.102284, 7.710121], [2.192516, 7.438128, 6.986879], [0.738383, 3.122365, 5.771894], [3.649427, 8.963528, 17.62415], [5.105228, 2.66729, 18.174395], [3.65513, 5.016939, 18.88671], [5.107719, 7.462476, 19.701444], [3.648769, 1.168405, 20.354119], [5.106473, 3.593402, 20.959333], [3.649436, 6.005589, 21.728073], [5.107658, 8.431615, 22.422843], [3.651788, 1.268507, 0.341013], [5.109077, 3.693476, 1.028448], [3.652458, 6.100983, 1.797147], [5.109565, 8.534452, 2.409052], [3.652753, 2.240649, 3.064846], [5.110833, 4.680619, 3.876076], [3.655966, 7.034458, 4.56949], [5.110238, 0.740671, 5.139102], [5.134071, 6.593281, 16.988231], [3.657386, 2.232054, 15.741857], [5.10479, 4.620475, 15.081128], [3.630521, 7.09317, 14.623975], [5.135924, 0.667801, 13.815451], [3.659937, 3.106017, 13.027721], [5.131919, 5.627381, 12.376434], [3.675923, 8.01747, 11.802428], [5.115261, 1.596661, 11.003705], [3.665466, 4.085938, 10.370171], [5.121743, 6.644978, 9.751928], [3.625439, 9.052714, 8.84177], [5.117653, 2.618517, 8.183808], [3.662648, 5.102284, 7.710121], [5.113095, 7.462263, 7.007346], [3.64665, 3.122365, 5.771894], [6.566997, 8.980174, 17.646001], [8.028766, 2.66729, 18.174395], [6.566997, 5.01492, 18.889921], [8.026275, 7.462476, 19.701444], [6.566997, 1.171474, 20.363327], [8.027521, 3.593402, 20.959333], [6.566997, 6.004185, 21.726449], [8.026335, 8.431615, 22.422843], [6.566997, 1.269601, 0.342299], [8.024917, 3.693476, 1.028448], [6.566997, 6.10406, 1.793683], [8.024429, 8.534452, 2.409052], [6.566997, 2.241504, 3.064528], [8.023161, 4.680619, 3.876076], [6.566997, 7.039236, 4.57143], [8.023756, 0.740671, 5.139102], [7.999922, 6.593281, 16.988231], [6.566997, 2.233333, 15.746126], [8.029203, 4.620475, 15.081128], [6.566997, 7.072944, 14.480028], [7.998069, 0.667801, 13.815451], [6.566997, 3.15334, 13.041642], [8.002075, 5.627381, 12.376434], [6.566997, 8.030387, 11.779896], [8.018732, 1.596661, 11.003705], [6.566997, 4.023519, 10.338793], [8.01225, 6.644978, 9.751928], [6.566997, 9.002702, 8.95207], [8.01634, 2.618517, 8.183808], [6.566997, 5.105025, 7.703015], [8.020899, 7.462263, 7.007346], [6.566997, 3.126477, 5.773571]]}}, {"cell": "Σ9(221) tilt boundary with one W", "site": "in place of one Au, 0.2 Å from site 4, with like sites only 2.92 Å apart, 11 neighbours at 2.80–2.90 Å and the next at 3.80, +1.3 µB", "energy_from_the_grain_eV": 0.096, "dft_version": "0.2.0", "k_mesh": [4, 4, 2], "energy_eV": -1260925.0510653818, "stress_GPa": [[1.887, -0.0, -0.0], [-0.0, 0.8386, -0.0695], [-0.0, -0.0695, 0.2116]], "total_site_moment_bohr_magnetons": 1.67, "start_made_by": "relaxation in the learned potential PET-OMat", "start_angstrom": {"symbols": ["Au", "Au", "Au", "Au", "Au", "Au", "Au", "Au", "Au", "Au", "Au", "Au", "Au", "Au", "Au", "Au", "Au", "Au", "Au", "Au", "Au", "Au", "Au", "Au", "Au", "Au", "Au", "Au", "W", "Au", "Au", "Au", "Au", "Au", "Au", "Au", "Au", "Au", "Au", "Au", "Au", "Au", "Au", "Au", "Au", "Au", "Au", "Au", "Au", "Au", "Au", "Au", "Au", "Au", "Au", "Au", "Au", "Au", "Au", "Au", "Au", "Au", "Au", "Au", "Au", "Au", "Au", "Au", "Au", "Au", "Au", "Au", "Au", "Au", "Au", "Au", "Au", "Au", "Au", "Au", "Au", "Au", "Au", "Au", "Au", "Au", "Au", "Au", "Au", "Au", "Au", "Au", "Au", "Au", "Au", "Au"], "cell": [[8.748961, 0.0, 0.0], [0.0, 8.748961, 0.0], [0.0, 0.874896, 22.723757]], "positions": [[0.734874, 8.96097, 17.625144], [2.192516, 2.657875, 18.179535], [0.734871, 5.006452, 18.890438], [2.192516, 7.452205, 19.700622], [0.735244, 1.158127, 20.350064], [2.192516, 3.581032, 20.968817], [0.735624, 5.988881, 21.734685], [2.192516, 8.412219, 22.422479], [0.734052, 1.250316, 0.343229], [2.192516, 3.664604, 1.043285], [0.732994, 6.059239, 1.805924], [2.192516, 8.507726, 2.392072], [0.730176, 2.23471, 3.08369], [2.192516, 4.635914, 3.915509], [0.721085, 7.003136, 4.551892], [2.192516, 0.69183, 5.089748], [2.192516, 6.568071, 17.001156], [0.735549, 2.240829, 15.747907], [2.192516, 4.615407, 15.06524], [0.733983, 7.089856, 14.590758], [2.192516, 0.695349, 13.839253], [0.731972, 3.111002, 13.024314], [2.192516, 5.627088, 12.388608], [0.729211, 8.048007, 11.793078], [2.192516, 1.666056, 10.937457], [0.76655, 4.1143, 10.338722], [2.192516, 6.755327, 9.719978], [0.78208, 9.170331, 8.726312], [2.192516, 2.773139, 8.316799], [0.755582, 5.127757, 7.697884], [2.192516, 7.420421, 6.948554], [0.791345, 3.034706, 5.892395], [3.650159, 8.96097, 17.625144], [5.10888, 2.658724, 18.179357], [3.650162, 5.006452, 18.890438], [5.107282, 7.451688, 19.701597], [3.649789, 1.158127, 20.350064], [5.108861, 3.58241, 20.965992], [3.649409, 5.988881, 21.734685], [5.105966, 8.413865, 22.419527], [3.650981, 1.250316, 0.343229], [5.109443, 3.671164, 1.038073], [3.652038, 6.059239, 1.805924], [5.108166, 8.502375, 2.39195], [3.654856, 2.23471, 3.08369], [5.098393, 4.631998, 3.929953], [3.663948, 7.003136, 4.551892], [5.114295, 0.729207, 5.087285], [5.109048, 6.573614, 17.000888], [3.649484, 2.240829, 15.747907], [5.111028, 4.614524, 15.073115], [3.65105, 7.089856, 14.590758], [5.109085, 0.678842, 13.854821], [3.653061, 3.111002, 13.024314], [5.096718, 5.589444, 12.370242], [3.655822, 8.048007, 11.793078], [5.118865, 1.643157, 10.98795], [3.618483, 4.1143, 10.338722], [5.0929, 6.673951, 9.70724], [3.602953, 9.170331, 8.726312], [5.075536, 2.708857, 8.24047], [3.62945, 5.127757, 7.697884], [5.116307, 7.491554, 6.993096], [3.593687, 3.034706, 5.892395], [6.566997, 8.960218, 17.636151], [8.025113, 2.658724, 18.179357], [6.566997, 5.00832, 18.888774], [8.026712, 7.451688, 19.701597], [6.566997, 1.159007, 20.358273], [8.025132, 3.58241, 20.965992], [6.566997, 5.99249, 21.732998], [8.028028, 8.413865, 22.419527], [6.566997, 1.249738, 0.346027], [8.02455, 3.671164, 1.038073], [6.566997, 6.064641, 1.806017], [8.025827, 8.502375, 2.39195], [6.566997, 2.236983, 3.070225], [8.035601, 4.631998, 3.929953], [6.566997, 6.999576, 4.568954], [8.019699, 0.729207, 5.087285], [8.024946, 6.573614, 17.000888], [6.566997, 2.231214, 15.750891], [8.022966, 4.614524, 15.073115], [6.566997, 7.078011, 14.575432], [8.024909, 0.678842, 13.854821], [6.566997, 3.106479, 13.033771], [8.037276, 5.589444, 12.370242], [6.566997, 8.015974, 11.78458], [8.015128, 1.643157, 10.98795], [6.566997, 4.115403, 10.360366], [8.041094, 6.673951, 9.70724], [6.566997, 9.084871, 8.869607], [8.058458, 2.708857, 8.24047], [6.566997, 5.133579, 7.684897], [8.017687, 7.491554, 6.993096], [6.566997, 3.092943, 5.815562]]}, "relaxed_by_dft_angstrom": {"symbols": ["Au", "Au", "Au", "Au", "Au", "Au", "Au", "Au", "Au", "Au", "Au", "Au", "Au", "Au", "Au", "Au", "Au", "Au", "Au", "Au", "Au", "Au", "Au", "Au", "Au", "Au", "Au", "Au", "W", "Au", "Au", "Au", "Au", "Au", "Au", "Au", "Au", "Au", "Au", "Au", "Au", "Au", "Au", "Au", "Au", "Au", "Au", "Au", "Au", "Au", "Au", "Au", "Au", "Au", "Au", "Au", "Au", "Au", "Au", "Au", "Au", "Au", "Au", "Au", "Au", "Au", "Au", "Au", "Au", "Au", "Au", "Au", "Au", "Au", "Au", "Au", "Au", "Au", "Au", "Au", "Au", "Au", "Au", "Au", "Au", "Au", "Au", "Au", "Au", "Au", "Au", "Au", "Au", "Au", "Au", "Au"], "cell": [[8.748961, 0.0, 0.0], [0.0, 8.748961, 0.0], [0.0, 0.874896, 22.723757]], "positions": [[0.733863, 8.957773, 17.628816], [2.192516, 2.652903, 18.183656], [0.737056, 5.00233, 18.888761], [2.192516, 7.447837, 19.699688], [0.737326, 1.149514, 20.358495], [2.192516, 3.574644, 20.968934], [0.734302, 5.985743, 21.728703], [2.192516, 8.403341, 22.426798], [0.735092, 1.249351, 0.34531], [2.192516, 3.672588, 1.030242], [0.728495, 6.07407, 1.803509], [2.192516, 8.508525, 2.39615], [0.73019, 2.239137, 3.073849], [2.192516, 4.643994, 3.88152], [0.726649, 6.997828, 4.565738], [2.192516, 0.691383, 5.088919], [2.192516, 6.568411, 16.999734], [0.737329, 2.243486, 15.755368], [2.192516, 4.620622, 15.064385], [0.731518, 7.097229, 14.594699], [2.192516, 0.695917, 13.844222], [0.729281, 3.110113, 13.029494], [2.192516, 5.61365, 12.391049], [0.73169, 8.046156, 11.798967], [2.192516, 1.67188, 10.954759], [0.758338, 4.105534, 10.341501], [2.192516, 6.722107, 9.726656], [0.773125, 9.147864, 8.785394], [2.192516, 2.75658, 8.277561], [0.747198, 5.117943, 7.689786], [2.192516, 7.43978, 6.975183], [0.782205, 3.04809, 5.854755], [3.65117, 8.957773, 17.628816], [5.10732, 2.652426, 18.188468], [3.647977, 5.00233, 18.888761], [5.109241, 7.44923, 19.701418], [3.647707, 1.149514, 20.358495], [5.104542, 3.578055, 20.966477], [3.650731, 5.985743, 21.728703], [5.105932, 8.41266, 22.41939], [3.649941, 1.249351, 0.34531], [5.109817, 3.680574, 1.031689], [3.656538, 6.07407, 1.803509], [5.108686, 8.513146, 2.389341], [3.654843, 2.239137, 3.073849], [5.101414, 4.638892, 3.908764], [3.658384, 6.997828, 4.565738], [5.112575, 0.719993, 5.086492], [5.11006, 6.567494, 17.006099], [3.647704, 2.243486, 15.755368], [5.108238, 4.622355, 15.066247], [3.653514, 7.097229, 14.594699], [5.111589, 0.690879, 13.859117], [3.655752, 3.110113, 13.029494], [5.096526, 5.600021, 12.375152], [3.653343, 8.046156, 11.798967], [5.123228, 1.652757, 10.984794], [3.626694, 4.105534, 10.341501], [5.095029, 6.665991, 9.713571], [3.611908, 9.147864, 8.785394], [5.087682, 2.691868, 8.216569], [3.637835, 5.117943, 7.689786], [5.110299, 7.491127, 6.998732], [3.602827, 3.04809, 5.854755], [6.566997, 8.960546, 17.632151], [8.026674, 2.652426, 18.188468], [6.566997, 5.002459, 18.89831], [8.024753, 7.44923, 19.701418], [6.566997, 1.155547, 20.360997], [8.029452, 3.578055, 20.966477], [6.566997, 5.991632, 21.729045], [8.028061, 8.41266, 22.41939], [6.566997, 1.25826, 0.340502], [8.024177, 3.680574, 1.031689], [6.566997, 6.0807, 1.803075], [8.025308, 8.513146, 2.389341], [6.566997, 2.234771, 3.062184], [8.032579, 4.638892, 3.908764], [6.566997, 7.000781, 4.572283], [8.021418, 0.719993, 5.086492], [8.023933, 6.567494, 17.006099], [6.566997, 2.249949, 15.76], [8.025755, 4.622355, 15.066247], [6.566997, 7.096851, 14.588892], [8.022404, 0.690879, 13.859117], [6.566997, 3.119105, 13.029126], [8.037468, 5.600021, 12.375152], [6.566997, 8.028132, 11.793568], [8.010766, 1.652757, 10.984794], [6.566997, 4.125613, 10.35338], [8.038964, 6.665991, 9.713571], [6.566997, 9.072174, 8.878092], [8.046312, 2.691868, 8.216569], [6.566997, 5.128298, 7.676038], [8.023694, 7.491127, 6.998732], [6.566997, 3.093458, 5.789595]]}}, {"cell": "Σ9(221) tilt boundary with one W", "site": "in place of one Au, 0.0 Å from site 10, with like sites only 2.92 Å apart, 12 neighbours at 2.82–2.91 Å and the next at 4.12, +1.4 µB", "energy_from_the_grain_eV": 0.124, "dft_version": "0.2.0", "k_mesh": [4, 4, 2], "energy_eV": -1260925.0230472663, "stress_GPa": [[1.8165, -0.0, -0.0], [-0.0, 0.9355, -0.0576], [-0.0, -0.0576, 0.2497]], "total_site_moment_bohr_magnetons": 1.76, "start_made_by": "relaxation in the learned potential PET-OMat", "start_angstrom": {"symbols": ["Au", "Au", "Au", "Au", "Au", "Au", "Au", "Au", "Au", "Au", "Au", "Au", "Au", "Au", "Au", "Au", "Au", "Au", "Au", "Au", "Au", "Au", "Au", "Au", "Au", "Au", "Au", "Au", "Au", "Au", "Au", "Au", "Au", "Au", "Au", "Au", "Au", "Au", "Au", "Au", "Au", "Au", "Au", "Au", "Au", "Au", "Au", "Au", "Au", "Au", "Au", "Au", "Au", "Au", "Au", "Au", "Au", "Au", "Au", "Au", "Au", "Au", "Au", "Au", "Au", "Au", "Au", "Au", "Au", "Au", "Au", "Au", "Au", "Au", "Au", "Au", "Au", "Au", "Au", "Au", "Au", "Au", "Au", "Au", "Au", "Au", "W", "Au", "Au", "Au", "Au", "Au", "Au", "Au", "Au", "Au"], "cell": [[8.748961, 0.0, 0.0], [0.0, 8.748961, 0.0], [0.0, 0.874896, 22.723757]], "positions": [[0.731432, 8.981221, 17.660635], [2.194923, 2.697788, 18.147644], [0.735766, 5.042012, 18.857183], [2.191354, 7.473834, 19.707564], [0.73218, 1.1979, 20.355573], [2.188986, 3.620232, 20.943639], [0.732642, 6.019377, 21.725], [2.192292, 8.449476, 22.419921], [0.732829, 1.287369, 0.337663], [2.191596, 3.707443, 1.028754], [0.73486, 6.112255, 1.795918], [2.193621, 8.544141, 2.396393], [0.733663, 2.255994, 3.064493], [2.192552, 4.691237, 3.888666], [0.731622, 7.046188, 4.574444], [2.190939, 0.74526, 5.112306], [2.187553, 6.631074, 16.975387], [0.739068, 2.187549, 15.731276], [2.234354, 4.562117, 15.166617], [0.712636, 6.9782, 14.504992], [2.171711, 0.64825, 13.812079], [0.709807, 3.140599, 13.037889], [2.147516, 5.55713, 12.416521], [0.707458, 7.940188, 11.793655], [2.178814, 1.642843, 10.998969], [0.695122, 4.118351, 10.399795], [2.220743, 6.617305, 9.701305], [0.73687, 9.012346, 8.897868], [2.182977, 2.649761, 8.229088], [0.735505, 5.100747, 7.687922], [2.19292, 7.479141, 6.994527], [0.737399, 3.122891, 5.781384], [3.650677, 8.980527, 17.670163], [5.10643, 2.697788, 18.147644], [3.650677, 5.043982, 18.867132], [5.109999, 7.473834, 19.707564], [3.650677, 1.199336, 20.355727], [5.112367, 3.620232, 20.943639], [3.650677, 6.018746, 21.725399], [5.109061, 8.449476, 22.419921], [3.650677, 1.291308, 0.329603], [5.109757, 3.707443, 1.028754], [3.650677, 6.109103, 1.796028], [5.107732, 8.544141, 2.396393], [3.650677, 2.256148, 3.058174], [5.108801, 4.691237, 3.888666], [3.650677, 7.045582, 4.569009], [5.110414, 0.74526, 5.112306], [5.1138, 6.631074, 16.975387], [3.650677, 2.149188, 15.716788], [5.066999, 4.562117, 15.166617], [3.650677, 7.052603, 14.565931], [5.129642, 0.64825, 13.812079], [3.650677, 3.093163, 13.037169], [5.153837, 5.55713, 12.416521], [3.650677, 7.986874, 11.792669], [5.122539, 1.642843, 10.998969], [3.650677, 4.110069, 10.377563], [5.08061, 6.617305, 9.701305], [3.650677, 9.05408, 8.901979], [5.118377, 2.649761, 8.229088], [3.650677, 5.095806, 7.675308], [5.108433, 7.479141, 6.994527], [3.650677, 3.109639, 5.782622], [6.569921, 8.981221, 17.660635], [8.025157, 2.704039, 18.142989], [6.565587, 5.042012, 18.857183], [8.025157, 7.472238, 19.698669], [6.569173, 1.1979, 20.355573], [8.025157, 3.621296, 20.94493], [6.568711, 6.019377, 21.725], [8.025157, 8.448082, 22.419053], [6.568524, 1.287369, 0.337663], [8.025157, 3.70737, 1.032638], [6.566493, 6.112255, 1.795918], [8.025157, 8.543674, 2.404225], [6.56769, 2.255994, 3.064493], [8.025157, 4.692978, 3.886643], [6.569731, 7.046188, 4.574444], [8.025157, 0.744183, 5.130003], [8.025157, 6.611114, 16.969346], [6.562285, 2.187549, 15.731276], [8.025157, 4.579263, 15.082769], [6.588717, 6.9782, 14.504992], [8.025157, 0.677996, 13.846648], [6.591546, 3.140599, 13.037889], [8.025157, 5.551039, 12.442571], [6.593895, 7.940188, 11.793655], [8.025157, 1.588488, 10.973645], [6.606231, 4.118351, 10.399795], [8.025157, 6.543074, 9.784713], [6.564483, 9.012346, 8.897868], [8.025157, 2.618256, 8.19637], [6.565848, 5.100747, 7.687922], [8.025157, 7.462009, 7.021003], [6.563954, 3.122891, 5.781384]]}, "relaxed_by_dft_angstrom": {"symbols": ["Au", "Au", "Au", "Au", "Au", "Au", "Au", "Au", "Au", "Au", "Au", "Au", "Au", "Au", "Au", "Au", "Au", "Au", "Au", "Au", "Au", "Au", "Au", "Au", "Au", "Au", "Au", "Au", "Au", "Au", "Au", "Au", "Au", "Au", "Au", "Au", "Au", "Au", "Au", "Au", "Au", "Au", "Au", "Au", "Au", "Au", "Au", "Au", "Au", "Au", "Au", "Au", "Au", "Au", "Au", "Au", "Au", "Au", "Au", "Au", "Au", "Au", "Au", "Au", "Au", "Au", "Au", "Au", "Au", "Au", "Au", "Au", "Au", "Au", "Au", "Au", "Au", "Au", "Au", "Au", "Au", "Au", "Au", "Au", "Au", "Au", "W", "Au", "Au", "Au", "Au", "Au", "Au", "Au", "Au", "Au"], "cell": [[8.748961, 0.0, 0.0], [0.0, 8.748961, 0.0], [0.0, 0.874896, 22.723757]], "positions": [[0.728859, 8.981176, 17.658577], [2.195403, 2.699017, 18.157404], [0.736739, 5.040557, 18.866968], [2.187846, 7.478352, 19.706893], [0.730901, 1.195709, 20.36154], [2.187931, 3.618251, 20.953023], [0.732687, 6.018521, 21.728621], [2.192695, 8.45199, 22.417268], [0.7318, 1.289038, 0.343251], [2.193244, 3.710156, 1.027464], [0.736521, 6.116128, 1.793566], [2.194919, 8.54486, 2.395211], [0.737157, 2.255655, 3.066839], [2.193099, 4.689488, 3.878964], [0.731027, 7.047361, 4.568123], [2.191768, 0.741925, 5.119272], [2.189774, 6.621231, 16.982639], [0.73918, 2.195304, 15.738472], [2.232601, 4.564207, 15.153665], [0.71618, 6.986072, 14.518439], [2.175342, 0.647755, 13.82486], [0.717032, 3.123592, 13.041152], [2.16542, 5.561943, 12.414408], [0.713554, 7.957869, 11.799557], [2.179629, 1.641867, 10.982145], [0.701408, 4.113755, 10.400671], [2.215565, 6.617244, 9.707178], [0.732466, 9.014243, 8.886844], [2.185789, 2.641441, 8.213163], [0.735512, 5.09596, 7.699154], [2.196547, 7.46708, 6.991302], [0.736165, 3.129578, 5.7739], [3.650677, 8.97888, 17.666752], [5.10595, 2.699017, 18.157404], [3.650677, 5.045498, 18.881223], [5.113508, 7.478352, 19.706893], [3.650677, 1.199059, 20.351431], [5.113422, 3.618251, 20.953023], [3.650677, 6.023302, 21.722524], [5.108658, 8.45199, 22.417268], [3.650677, 1.290351, 0.327065], [5.108109, 3.710156, 1.027464], [3.650677, 6.112419, 1.791353], [5.106434, 8.54486, 2.395211], [3.650677, 2.249956, 3.052637], [5.108254, 4.689488, 3.878964], [3.650677, 7.041119, 4.564922], [5.109585, 0.741925, 5.119272], [5.11158, 6.621231, 16.982639], [3.650677, 2.160562, 15.728962], [5.068752, 4.564207, 15.153665], [3.650677, 7.05467, 14.573068], [5.126011, 0.647755, 13.82486], [3.650677, 3.078193, 13.03238], [5.135934, 5.561943, 12.414408], [3.650677, 8.000508, 11.791858], [5.121724, 1.641867, 10.982145], [3.650677, 4.106236, 10.370158], [5.085788, 6.617244, 9.707178], [3.650677, 9.048773, 8.890607], [5.115564, 2.641441, 8.213163], [3.650677, 5.089619, 7.677267], [5.104806, 7.46708, 6.991302], [3.650677, 3.109196, 5.771174], [6.572494, 8.981176, 17.658577], [8.025157, 2.700378, 18.152895], [6.564614, 5.040557, 18.866968], [8.025157, 7.470485, 19.698983], [6.570452, 1.195709, 20.36154], [8.025157, 3.618336, 20.951486], [6.568667, 6.018521, 21.728621], [8.025157, 8.443389, 22.4181], [6.569553, 1.289038, 0.343251], [8.025157, 3.708577, 1.037908], [6.564833, 6.116128, 1.793566], [8.025157, 8.545343, 2.398216], [6.564197, 2.255655, 3.066839], [8.025157, 4.694692, 3.878965], [6.570326, 7.047361, 4.568123], [8.025157, 0.743059, 5.124112], [8.025157, 6.602328, 16.975463], [6.562173, 2.195304, 15.738472], [8.025157, 4.58249, 15.079096], [6.585173, 6.986072, 14.518439], [8.025157, 0.670452, 13.858484], [6.584321, 3.123592, 13.041152], [8.025157, 5.557611, 12.437013], [6.587799, 7.957869, 11.799557], [8.025157, 1.60029, 10.967993], [6.599945, 4.113755, 10.400671], [8.025157, 6.561693, 9.777805], [6.568887, 9.014243, 8.886844], [8.025157, 2.624959, 8.187029], [6.565842, 5.09596, 7.699154], [8.025157, 7.454616, 7.009628], [6.565188, 3.129578, 5.7739]]}}, {"cell": "clean Σ11(113) tilt boundary", "k_mesh": [4, 4, 2], "energy_eV": -1263695.1050534805, "stress_GPa": [[1.6013, 0.0228, -0.0602], [0.0228, 1.009, -0.0839], [-0.0602, -0.0839, 0.1366]], "total_site_moment_bohr_magnetons": 0.0, "start_made_by": "relaxation in the learned potential PET-OMat", "start_angstrom": {"symbols": ["Au", "Au", "Au", "Au", "Au", "Au", "Au", "Au", "Au", "Au", "Au", "Au", "Au", "Au", "Au", "Au", "Au", "Au", "Au", "Au", "Au", "Au", "Au", "Au", "Au", "Au", "Au", "Au", "Au", "Au", "Au", "Au", "Au", "Au", "Au", "Au", "Au", "Au", "Au", "Au", "Au", "Au", "Au", "Au", "Au", "Au", "Au", "Au", "Au", "Au", "Au", "Au", "Au", "Au", "Au", "Au", "Au", "Au", "Au", "Au", "Au", "Au", "Au", "Au", "Au", "Au", "Au", "Au", "Au", "Au", "Au", "Au", "Au", "Au", "Au", "Au", "Au", "Au", "Au", "Au", "Au", "Au", "Au", "Au", "Au", "Au", "Au", "Au", "Au", "Au", "Au", "Au", "Au", "Au", "Au", "Au"], "cell": [[8.748961, 0.0, -0.0], [0.0, 9.672341, 0.0], [-1.45816, 0.322411, 20.203903]], "positions": [[1.474496, 0.889188, 15.903014], [1.472455, 3.501271, 17.052538], [0.012107, 1.27836, 18.371809], [0.009896, 3.880504, 19.562474], [2.925532, 1.340649, 0.649553], [2.923322, 3.942793, 1.840217], [1.462973, 1.719882, 3.159488], [1.460933, 4.331966, 4.309012], [0.013176, 3.117841, 14.535569], [1.46879, 0.89803, 13.159774], [1.469209, 3.515287, 12.022887], [0.009664, 1.307419, 10.686783], [2.925765, 3.913735, 9.525243], [1.46622, 1.705866, 8.18914], [1.466639, 4.323123, 7.052253], [2.922253, 2.103312, 5.676458], [2.932656, 5.725358, 15.903014], [2.930615, 8.337442, 17.052538], [1.470267, 6.114531, 18.371809], [1.468057, 8.716675, 19.562474], [4.383692, 6.17682, 0.649553], [4.381482, 8.778964, 1.840217], [2.921134, 6.556053, 3.159488], [2.919093, 9.168136, 4.309012], [1.471336, 7.954012, 14.535569], [2.92695, 5.734201, 13.159774], [2.927369, 8.351458, 12.022887], [1.467824, 6.143589, 10.686783], [4.383925, 8.749905, 9.525243], [2.92438, 6.542037, 8.18914], [2.924799, 9.159294, 7.052253], [4.380413, 6.939483, 5.676458], [4.390816, 0.889188, 15.903014], [4.388776, 3.501271, 17.052538], [2.928428, 1.27836, 18.371809], [2.926217, 3.880504, 19.562474], [5.841853, 1.340649, 0.649553], [5.839642, 3.942793, 1.840217], [4.379294, 1.719882, 3.159488], [4.377253, 4.331966, 4.309012], [2.929496, 3.117841, 14.535569], [4.38511, 0.89803, 13.159774], [4.385529, 3.515287, 12.022887], [2.925984, 1.307419, 10.686783], [5.842086, 3.913735, 9.525243], [4.382541, 1.705866, 8.18914], [4.382959, 4.323123, 7.052253], [5.838574, 2.103312, 5.676458], [5.848977, 5.725358, 15.903014], [5.846936, 8.337442, 17.052538], [4.386588, 6.114531, 18.371809], [4.384377, 8.716675, 19.562474], [7.300013, 6.17682, 0.649553], [7.297802, 8.778964, 1.840217], [5.837454, 6.556053, 3.159488], [5.835413, 9.168136, 4.309012], [4.387656, 7.954012, 14.535569], [5.84327, 5.734201, 13.159774], [5.843689, 8.351458, 12.022887], [4.384144, 6.143589, 10.686783], [7.300246, 8.749905, 9.525243], [5.840701, 6.542037, 8.18914], [5.84112, 9.159294, 7.052253], [7.296734, 6.939483, 5.676458], [7.307137, 0.889188, 15.903014], [7.305096, 3.501271, 17.052538], [5.844748, 1.27836, 18.371809], [5.842537, 3.880504, 19.562474], [0.009212, 1.340649, 0.649553], [0.007001, 3.942793, 1.840217], [7.295614, 1.719882, 3.159488], [7.293574, 4.331966, 4.309012], [5.845817, 3.117841, 14.535569], [7.301431, 0.89803, 13.159774], [7.30185, 3.515287, 12.022887], [5.842305, 1.307419, 10.686783], [0.009445, 3.913735, 9.525243], [7.298861, 1.705866, 8.18914], [7.29928, 4.323123, 7.052253], [0.005933, 2.103312, 5.676458], [0.016336, 5.725358, 15.903014], [0.014295, 8.337442, 17.052538], [7.302908, 6.114531, 18.371809], [7.300698, 8.716675, 19.562474], [1.467372, 6.17682, 0.649553], [1.465161, 8.778964, 1.840217], [0.004813, 6.556053, 3.159488], [0.002772, 9.168136, 4.309012], [7.303977, 7.954012, 14.535569], [0.010629, 5.734201, 13.159774], [0.011048, 8.351458, 12.022887], [7.300465, 6.143589, 10.686783], [1.467605, 8.749905, 9.525243], [0.00806, 6.542037, 8.18914], [0.008479, 9.159294, 7.052253], [1.464093, 6.939483, 5.676458]]}, "relaxed_by_dft_angstrom": {"symbols": ["Au", "Au", "Au", "Au", "Au", "Au", "Au", "Au", "Au", "Au", "Au", "Au", "Au", "Au", "Au", "Au", "Au", "Au", "Au", "Au", "Au", "Au", "Au", "Au", "Au", "Au", "Au", "Au", "Au", "Au", "Au", "Au", "Au", "Au", "Au", "Au", "Au", "Au", "Au", "Au", "Au", "Au", "Au", "Au", "Au", "Au", "Au", "Au", "Au", "Au", "Au", "Au", "Au", "Au", "Au", "Au", "Au", "Au", "Au", "Au", "Au", "Au", "Au", "Au", "Au", "Au", "Au", "Au", "Au", "Au", "Au", "Au", "Au", "Au", "Au", "Au", "Au", "Au", "Au", "Au", "Au", "Au", "Au", "Au", "Au", "Au", "Au", "Au", "Au", "Au", "Au", "Au", "Au", "Au", "Au", "Au"], "cell": [[8.748961, 0.0, 0.0], [0.0, 9.672341, 0.0], [-1.45816, 0.322411, 20.203903]], "positions": [[1.462733, 0.82337, 15.901835], [1.465332, 3.448402, 17.048125], [0.008065, 1.247848, 18.374719], [0.009498, 3.867455, 19.557189], [2.92593, 1.353698, 0.654838], [2.927363, 3.973306, 1.837307], [1.470097, 1.772751, 3.163901], [1.472696, 4.397784, 4.310191], [0.010022, 3.039723, 14.536268], [1.473554, 0.843399, 13.15572], [1.470501, 3.47619, 12.028495], [0.010741, 1.298794, 10.679949], [2.924688, 3.92236, 9.532078], [1.464928, 1.744964, 8.183531], [1.461875, 4.377754, 7.056307], [2.925407, 2.181431, 5.675758], [2.920893, 5.65954, 15.901835], [2.923492, 8.284573, 17.048125], [1.466226, 6.084018, 18.374719], [1.467659, 8.703626, 19.557189], [4.384091, 6.189869, 0.654838], [4.385524, 8.809476, 1.837307], [2.928257, 6.608922, 3.163901], [2.930856, 9.233954, 4.310191], [1.468182, 7.875893, 14.536268], [2.931714, 5.67957, 13.15572], [2.928662, 8.31236, 12.028495], [1.468901, 6.134964, 10.679949], [4.382848, 8.75853, 9.532078], [2.923088, 6.581134, 8.183531], [2.920035, 9.213925, 7.056307], [4.383567, 7.017601, 5.675758], [4.379053, 0.82337, 15.901835], [4.381652, 3.448402, 17.048125], [2.924386, 1.247848, 18.374719], [2.925819, 3.867455, 19.557189], [5.842251, 1.353698, 0.654838], [5.843684, 3.973306, 1.837307], [4.386417, 1.772751, 3.163901], [4.389017, 4.397784, 4.310191], [2.926343, 3.039723, 14.536268], [4.389874, 0.843399, 13.15572], [4.386822, 3.47619, 12.028495], [2.927061, 1.298794, 10.679949], [5.841008, 3.92236, 9.532078], [4.381248, 1.744964, 8.183531], [4.378195, 4.377754, 7.056307], [5.841727, 2.181431, 5.675758], [5.837213, 5.65954, 15.901835], [5.839812, 8.284573, 17.048125], [4.382546, 6.084018, 18.374719], [4.383979, 8.703626, 19.557189], [7.300411, 6.189869, 0.654838], [7.301844, 8.809476, 1.837307], [5.844578, 6.608922, 3.163901], [5.847177, 9.233954, 4.310191], [4.384503, 7.875893, 14.536268], [5.848035, 5.67957, 13.15572], [5.844982, 8.31236, 12.028495], [4.385221, 6.134964, 10.679949], [7.299168, 8.75853, 9.532078], [5.839408, 6.581134, 8.183531], [5.836355, 9.213925, 7.056307], [7.299887, 7.017601, 5.675758], [7.295373, 0.82337, 15.901835], [7.297973, 3.448402, 17.048125], [5.840706, 1.247848, 18.374719], [5.842139, 3.867455, 19.557189], [0.00961, 1.353698, 0.654838], [0.011043, 3.973306, 1.837307], [7.302738, 1.772751, 3.163901], [7.305337, 4.397784, 4.310191], [5.842663, 3.039723, 14.536268], [7.306195, 0.843399, 13.15572], [7.303142, 3.47619, 12.028495], [5.843382, 1.298794, 10.679949], [0.008368, 3.92236, 9.532078], [7.297568, 1.744964, 8.183531], [7.294516, 4.377754, 7.056307], [0.009086, 2.181431, 5.675758], [0.004572, 5.65954, 15.901835], [0.007172, 8.284573, 17.048125], [7.298866, 6.084018, 18.374719], [7.300299, 8.703626, 19.557189], [1.46777, 6.189869, 0.654838], [1.469203, 8.809476, 1.837307], [0.011937, 6.608922, 3.163901], [0.014536, 9.233954, 4.310191], [7.300823, 7.875893, 14.536268], [0.015394, 5.67957, 13.15572], [0.012341, 8.31236, 12.028495], [7.301542, 6.134964, 10.679949], [1.466528, 8.75853, 9.532078], [0.006767, 6.581134, 8.183531], [0.003715, 9.213925, 7.056307], [1.467247, 7.017601, 5.675758]]}}, {"cell": "Σ11(113) tilt boundary with one W", "site": "in place of one Au, 0.0 Å from site 2, with like sites only 2.92 Å apart, 12 neighbours at 2.81–2.93 Å and the next at 4.14, +1.1 µB", "energy_from_the_grain_eV": -0.066, "dft_version": "0.2.0", "k_mesh": [4, 4, 2], "energy_eV": -1260926.6689732454, "stress_GPa": [[1.6076, 0.0266, -0.0056], [0.0266, 1.1469, -0.0664], [-0.0056, -0.0664, 0.3377]], "total_site_moment_bohr_magnetons": 1.37, "start_made_by": "relaxation in the learned potential PET-OMat", "start_angstrom": {"symbols": ["Au", "Au", "Au", "Au", "Au", "Au", "Au", "Au", "Au", "Au", "Au", "Au", "Au", "Au", "Au", "Au", "Au", "Au", "Au", "Au", "Au", "Au", "Au", "Au", "Au", "Au", "Au", "Au", "Au", "Au", "Au", "Au", "Au", "Au", "Au", "Au", "Au", "Au", "Au", "Au", "Au", "Au", "Au", "Au", "Au", "Au", "Au", "Au", "Au", "Au", "Au", "Au", "Au", "Au", "Au", "Au", "Au", "Au", "W", "Au", "Au", "Au", "Au", "Au", "Au", "Au", "Au", "Au", "Au", "Au", "Au", "Au", "Au", "Au", "Au", "Au", "Au", "Au", "Au", "Au", "Au", "Au", "Au", "Au", "Au", "Au", "Au", "Au", "Au", "Au", "Au", "Au", "Au", "Au", "Au", "Au"], "cell": [[8.748961, 0.0, 0.0], [0.0, 9.672341, 0.0], [-1.45816, 0.322411, 20.203903]], "positions": [[1.461697, 0.781154, 15.881984], [1.461797, 3.417473, 17.050323], [0.010243, 1.231868, 18.369695], [0.005585, 3.860645, 19.561318], [2.924101, 1.356904, 0.654952], [2.925922, 3.98601, 1.840193], [1.468777, 1.792481, 3.167722], [1.473312, 4.424711, 4.317302], [0.003653, 2.969277, 14.537306], [1.47594, 0.780197, 13.125252], [1.474995, 3.44303, 12.030632], [0.037222, 1.36054, 10.656466], [2.941981, 3.993203, 9.547048], [1.471638, 1.792917, 8.167659], [1.464881, 4.430292, 7.067514], [2.927155, 2.210327, 5.682611], [2.91506, 5.632277, 15.917428], [2.929096, 8.259781, 17.028043], [1.464853, 6.069912, 18.389165], [1.469714, 8.702071, 19.55311], [4.385357, 6.19859, 0.657602], [4.383095, 8.82364, 1.848824], [2.928076, 6.631552, 3.168498], [2.922314, 9.260849, 4.326736], [1.467754, 7.818776, 14.523066], [2.908377, 5.601969, 13.178667], [2.979962, 8.275723, 12.030957], [1.473261, 6.164179, 10.704777], [4.410072, 8.782728, 9.589491], [2.935, 6.62393, 8.209512], [2.933251, 9.243073, 7.084884], [4.376023, 7.046228, 5.675643], [4.376779, 0.80261, 15.899861], [4.378438, 3.429667, 17.047497], [2.922012, 1.23198, 18.369162], [2.927118, 3.859904, 19.561402], [5.841041, 1.357716, 0.658267], [5.843968, 3.985702, 1.841187], [4.384388, 1.790664, 3.170477], [4.389211, 4.420552, 4.313695], [2.931121, 2.96985, 14.535937], [4.421806, 0.764475, 13.13331], [4.402372, 3.456867, 12.050148], [2.911414, 1.359472, 10.657385], [5.846852, 3.934163, 9.554655], [4.390986, 1.775383, 8.198788], [4.372946, 4.39908, 7.063073], [5.841994, 2.209078, 5.686291], [5.831119, 5.648587, 15.903512], [5.839452, 8.272034, 17.045527], [4.380597, 6.078387, 18.373079], [4.382191, 8.70372, 19.559294], [7.299833, 6.199754, 0.654396], [7.300983, 8.824268, 1.848885], [5.845285, 6.631203, 3.167084], [5.84386, 9.257899, 4.326137], [4.417063, 7.866825, 14.472364], [5.851847, 5.728568, 13.15143], [5.848662, 8.304559, 12.010724], [4.425463, 6.18426, 10.718382], [7.28173, 8.783184, 9.590298], [5.841484, 6.585354, 8.141224], [5.843033, 9.239188, 7.078222], [7.308123, 7.046936, 5.676666], [7.295579, 0.802122, 15.900941], [7.293678, 3.429021, 17.047849], [5.839829, 1.241452, 18.37368], [5.841516, 3.868541, 19.560235], [0.005772, 1.359094, 0.657011], [0.010571, 3.987069, 1.843708], [7.301555, 1.791568, 3.174328], [7.30399, 4.422032, 4.315037], [5.841027, 3.038515, 14.535539], [7.2791, 0.765061, 13.134293], [7.297148, 3.45858, 12.051874], [5.849442, 1.270213, 10.714075], [0.001523, 3.993636, 9.547197], [7.300479, 1.775793, 8.197735], [7.305113, 4.399763, 7.06366], [0.010984, 2.211646, 5.684563], [-0.003803, 5.633043, 15.918123], [0.001948, 8.259888, 17.030503], [7.298737, 6.078072, 18.374952], [7.301053, 8.704283, 19.55815], [1.465242, 6.199825, 0.660852], [1.467303, 8.823997, 1.842972], [0.012221, 6.633745, 3.171208], [0.014461, 9.262691, 4.329873], [7.26937, 7.866401, 14.472411], [0.049778, 5.602508, 13.179521], [-0.033728, 8.276871, 12.031773], [7.269853, 6.18523, 10.719968], [1.471819, 8.796472, 9.559309], [-0.000212, 6.623283, 8.211097], [0.004084, 9.24229, 7.087595], [1.467528, 7.054702, 5.693274]]}, "relaxed_by_dft_angstrom": {"symbols": ["Au", "Au", "Au", "Au", "Au", "Au", "Au", "Au", "Au", "Au", "Au", "Au", "Au", "Au", "Au", "Au", "Au", "Au", "Au", "Au", "Au", "Au", "Au", "Au", "Au", "Au", "Au", "Au", "Au", "Au", "Au", "Au", "Au", "Au", "Au", "Au", "Au", "Au", "Au", "Au", "Au", "Au", "Au", "Au", "Au", "Au", "Au", "Au", "Au", "Au", "Au", "Au", "Au", "Au", "Au", "Au", "Au", "Au", "W", "Au", "Au", "Au", "Au", "Au", "Au", "Au", "Au", "Au", "Au", "Au", "Au", "Au", "Au", "Au", "Au", "Au", "Au", "Au", "Au", "Au", "Au", "Au", "Au", "Au", "Au", "Au", "Au", "Au", "Au", "Au", "Au", "Au", "Au", "Au", "Au", "Au"], "cell": [[8.748961, 0.0, 0.0], [0.0, 9.672341, 0.0], [-1.45816, 0.322411, 20.203903]], "positions": [[1.466, 0.797879, 15.902016], [1.465941, 3.427801, 17.050237], [0.006213, 1.232528, 18.372722], [0.004478, 3.857147, 19.560163], [2.922965, 1.356308, 0.656251], [2.922945, 3.984849, 1.84604], [1.466762, 1.795122, 3.17159], [1.469001, 4.434847, 4.319013], [0.012158, 2.997703, 14.532111], [1.473836, 0.807279, 13.146898], [1.473564, 3.451766, 12.025488], [0.032015, 1.334027, 10.672165], [2.939635, 3.963003, 9.542209], [1.47106, 1.766804, 8.17315], [1.468908, 4.410379, 7.067064], [2.92927, 2.205347, 5.680737], [2.921039, 5.645261, 15.912742], [2.930955, 8.26271, 17.043375], [1.463019, 6.067328, 18.390127], [1.46717, 8.698197, 19.561089], [4.383925, 6.193892, 0.65811], [4.383638, 8.822751, 1.848048], [2.926342, 6.640459, 3.167296], [2.922915, 9.267526, 4.323977], [1.46887, 7.84256, 14.539213], [2.906587, 5.628225, 13.169518], [2.955429, 8.29137, 12.023525], [1.471026, 6.146778, 10.691787], [4.410776, 8.763286, 9.577755], [2.935805, 6.602735, 8.200944], [2.941801, 9.23133, 7.083744], [4.385193, 7.046097, 5.676735], [4.382214, 0.816553, 15.908682], [4.381479, 3.434444, 17.05014], [2.923714, 1.232216, 18.37599], [2.923636, 3.857012, 19.56582], [5.843596, 1.352735, 0.653795], [5.841359, 3.983668, 1.83931], [4.385004, 1.794694, 3.164738], [4.384958, 4.42733, 4.312486], [2.929482, 3.000409, 14.532791], [4.415335, 0.778828, 13.146454], [4.398077, 3.463134, 12.042707], [2.912465, 1.332061, 10.669354], [5.846228, 3.922003, 9.54937], [4.386233, 1.767879, 8.201188], [4.380213, 4.392979, 7.062178], [5.8447, 2.215835, 5.680631], [5.838068, 5.650079, 15.898884], [5.836331, 8.266216, 17.042503], [4.379104, 6.068871, 18.372923], [4.383207, 8.692018, 19.562303], [7.30093, 6.187901, 0.655316], [7.30296, 8.82032, 1.841935], [5.845313, 6.632916, 3.165704], [5.844805, 9.262337, 4.317398], [4.408951, 7.88468, 14.478438], [5.85153, 5.735815, 13.15055], [5.845183, 8.307239, 12.017322], [4.415834, 6.168915, 10.71739], [7.28807, 8.769453, 9.585463], [5.843161, 6.586848, 8.151186], [5.846705, 9.248836, 7.075192], [7.303675, 7.048204, 5.681726], [7.296765, 0.815199, 15.907627], [7.29818, 3.435496, 17.041392], [5.840524, 1.237311, 18.377731], [5.842642, 3.864352, 19.558782], [0.008144, 1.354873, 0.656576], [0.011328, 3.984902, 1.845424], [7.300632, 1.798467, 3.164913], [7.30139, 4.427259, 4.315563], [5.842464, 3.042837, 14.527442], [7.276866, 0.780197, 13.143545], [7.293205, 3.462011, 12.045693], [5.842983, 1.265849, 10.71657], [0.001264, 3.962375, 9.54583], [7.303293, 1.767483, 8.203857], [7.308174, 4.393505, 7.0634], [0.01216, 2.207438, 5.683], [0.006549, 5.646131, 15.907632], [0.001367, 8.262642, 17.042043], [7.300575, 6.071174, 18.370603], [7.296792, 8.692897, 19.552416], [1.464527, 6.194421, 0.66075], [1.465781, 8.822489, 1.83831], [0.009252, 6.638095, 3.171604], [0.009349, 9.267255, 4.323839], [7.269083, 7.89062, 14.487004], [0.040725, 5.62726, 13.165895], [-0.013171, 8.289568, 12.036736], [7.275801, 6.173293, 10.712027], [1.470378, 8.775343, 9.547864], [0.004638, 6.602623, 8.199794], [0.002723, 9.23385, 7.085167], [1.47015, 7.062664, 5.691307]]}}, {"cell": "Σ11(113) tilt boundary with one W", "site": "in place of one Au, 0.0 Å from site 4, with like sites only 2.86 Å apart, 12 neighbours at 2.83–2.92 Å and the next at 4.07, +1.1 µB", "energy_from_the_grain_eV": 0.009, "dft_version": "0.2.0", "k_mesh": [4, 4, 2], "energy_eV": -1260926.5943708562, "stress_GPa": [[1.6022, 0.0254, -0.0137], [0.0254, 1.2174, -0.0586], [-0.0137, -0.0586, 0.3235]], "total_site_moment_bohr_magnetons": 1.36, "start_made_by": "relaxation in the learned potential PET-OMat", "start_angstrom": {"symbols": ["Au", "Au", "Au", "Au", "Au", "Au", "Au", "Au", "Au", "Au", "Au", "Au", "W", "Au", "Au", "Au", "Au", "Au", "Au", "Au", "Au", "Au", "Au", "Au", "Au", "Au", "Au", "Au", "Au", "Au", "Au", "Au", "Au", "Au", "Au", "Au", "Au", "Au", "Au", "Au", "Au", "Au", "Au", "Au", "Au", "Au", "Au", "Au", "Au", "Au", "Au", "Au", "Au", "Au", "Au", "Au", "Au", "Au", "Au", "Au", "Au", "Au", "Au", "Au", "Au", "Au", "Au", "Au", "Au", "Au", "Au", "Au", "Au", "Au", "Au", "Au", "Au", "Au", "Au", "Au", "Au", "Au", "Au", "Au", "Au", "Au", "Au", "Au", "Au", "Au", "Au", "Au", "Au", "Au", "Au", "Au"], "cell": [[8.748961, 0.0, 0.0], [0.0, 9.672341, 0.0], [-1.45816, 0.322411, 20.203903]], "positions": [[1.463017, 0.807266, 15.896936], [1.460533, 3.433576, 17.051554], [0.011589, 1.245179, 18.376257], [0.005343, 3.870729, 19.566059], [2.923478, 1.369526, 0.658031], [2.925594, 3.99529, 1.8554], [1.458973, 1.806123, 3.162659], [1.46285, 4.438251, 4.337268], [0.017748, 3.020077, 14.51415], [1.471102, 0.822652, 13.151153], [1.506573, 3.461815, 11.973789], [-0.011537, 1.234973, 10.701467], [2.929885, 3.925519, 9.52632], [1.507278, 1.811106, 8.223838], [1.491002, 4.4092, 7.112036], [2.922275, 2.197562, 5.633409], [2.916643, 5.645832, 15.928185], [2.925898, 8.278231, 17.054951], [1.463901, 6.076172, 18.38591], [1.469723, 8.707057, 19.563352], [4.383127, 6.198988, 0.667711], [4.381602, 8.828001, 1.84457], [2.926772, 6.633027, 3.177884], [2.922904, 9.260573, 4.317568], [1.467051, 7.856114, 14.541814], [2.935638, 5.682636, 13.199287], [2.931129, 8.300682, 12.021151], [1.500508, 6.066963, 10.654866], [4.382577, 8.754759, 9.544063], [2.928785, 6.563765, 8.220673], [2.929721, 9.240156, 7.075737], [4.381779, 7.060325, 5.691682], [4.385771, 0.806317, 15.897641], [4.381099, 3.432462, 17.043423], [2.924859, 1.246866, 18.37214], [2.925926, 3.87071, 19.567135], [5.837872, 1.368941, 0.657673], [5.846554, 3.99603, 1.850734], [4.388169, 1.806462, 3.162732], [4.393441, 4.438112, 4.340264], [2.922938, 3.02108, 14.531784], [4.390682, 0.823677, 13.150904], [4.356966, 3.462694, 11.972383], [2.931395, 1.35138, 10.669686], [5.800751, 3.901868, 9.539355], [4.351961, 1.810718, 8.226002], [4.360899, 4.409895, 7.114491], [5.829205, 2.23091, 5.699539], [5.834433, 5.636642, 15.895393], [5.840179, 8.264805, 17.054508], [4.38402, 6.079188, 18.383857], [4.384715, 8.707503, 19.565948], [7.300877, 6.201401, 0.662986], [7.299339, 8.830693, 1.844954], [5.844214, 6.637328, 3.176476], [5.840344, 9.274556, 4.317109], [4.387793, 7.856668, 14.541288], [5.848568, 5.633516, 13.14213], [5.838438, 8.249338, 12.027556], [4.363587, 6.068605, 10.653979], [7.305177, 8.73919, 9.530126], [5.866815, 6.65099, 8.156456], [5.83196, 9.298107, 7.064682], [7.301825, 7.06705, 5.665773], [7.297932, 0.798597, 15.912875], [7.296446, 3.429438, 17.036594], [5.840209, 1.243973, 18.378854], [5.841329, 3.871373, 19.553845], [0.007721, 1.367505, 0.657243], [0.004025, 3.995184, 1.849241], [7.298123, 1.803254, 3.170547], [7.302244, 4.421832, 4.339209], [5.830752, 3.020359, 14.510562], [7.305839, 0.794914, 13.176869], [7.306478, 3.430323, 12.014827], [5.876153, 1.23458, 10.702248], [0.058215, 3.900899, 9.538021], [7.303746, 1.782562, 8.20639], [7.299382, 4.422139, 7.086896], [0.015575, 2.23163, 5.699428], [0.00029, 5.637291, 15.896358], [0.011025, 8.265441, 17.055068], [7.298823, 6.075708, 18.372372], [7.300988, 8.706344, 19.561535], [1.465747, 6.199281, 0.66289], [1.466862, 8.827723, 1.842954], [0.010986, 6.637416, 3.174502], [0.006293, 9.274168, 4.317224], [7.301942, 7.84195, 14.53619], [0.022566, 5.633128, 13.1436], [0.024769, 8.248894, 12.027177], [7.307292, 6.091722, 10.656855], [1.479388, 8.754159, 9.543678], [-0.008092, 6.650106, 8.156622], [0.027202, 9.297641, 7.06496], [1.471802, 7.060239, 5.691564]]}, "relaxed_by_dft_angstrom": {"symbols": ["Au", "Au", "Au", "Au", "Au", "Au", "Au", "Au", "Au", "Au", "Au", "Au", "W", "Au", "Au", "Au", "Au", "Au", "Au", "Au", "Au", "Au", "Au", "Au", "Au", "Au", "Au", "Au", "Au", "Au", "Au", "Au", "Au", "Au", "Au", "Au", "Au", "Au", "Au", "Au", "Au", "Au", "Au", "Au", "Au", "Au", "Au", "Au", "Au", "Au", "Au", "Au", "Au", "Au", "Au", "Au", "Au", "Au", "Au", "Au", "Au", "Au", "Au", "Au", "Au", "Au", "Au", "Au", "Au", "Au", "Au", "Au", "Au", "Au", "Au", "Au", "Au", "Au", "Au", "Au", "Au", "Au", "Au", "Au", "Au", "Au", "Au", "Au", "Au", "Au", "Au", "Au", "Au", "Au", "Au", "Au"], "cell": [[8.748961, 0.0, 0.0], [0.0, 9.672341, 0.0], [-1.45816, 0.322411, 20.203903]], "positions": [[1.463498, 0.801501, 15.896314], [1.464006, 3.428045, 17.053606], [0.010024, 1.243746, 18.37508], [0.007987, 3.871006, 19.572746], [2.92364, 1.369893, 0.660488], [2.926517, 4.000945, 1.859133], [1.461094, 1.810328, 3.164443], [1.459465, 4.442466, 4.334071], [0.01986, 3.027976, 14.518186], [1.469753, 0.832385, 13.146117], [1.494281, 3.473384, 11.969174], [-0.008554, 1.263421, 10.693915], [2.930036, 3.932229, 9.51707], [1.497509, 1.789771, 8.222385], [1.501927, 4.385806, 7.100469], [2.927098, 2.178147, 5.640557], [2.92448, 5.636955, 15.924824], [2.926997, 8.272895, 17.052896], [1.464639, 6.075901, 18.380644], [1.466744, 8.709777, 19.55917], [4.380961, 6.204936, 0.658938], [4.381612, 8.834052, 1.843127], [2.9254, 6.641994, 3.165554], [2.92387, 9.260005, 4.322645], [1.470949, 7.856624, 14.54006], [2.930904, 5.674735, 13.198917], [2.928514, 8.307368, 12.022777], [1.495071, 6.079391, 10.671978], [4.381941, 8.752378, 9.550369], [2.928282, 6.553055, 8.225118], [2.929781, 9.213964, 7.084346], [4.383787, 7.042573, 5.691293], [4.387655, 0.802808, 15.897913], [4.380501, 3.430305, 17.045226], [2.924796, 1.24398, 18.373816], [2.92354, 3.869575, 19.569209], [5.840657, 1.369149, 0.659216], [5.841864, 3.998076, 1.848257], [4.388174, 1.808669, 3.166448], [4.388359, 4.441069, 4.339373], [2.922216, 3.010026, 14.528136], [4.388889, 0.831365, 13.148611], [4.358702, 3.476116, 11.980145], [2.932344, 1.349334, 10.666086], [5.820248, 3.913471, 9.536199], [4.359733, 1.792488, 8.218077], [4.370771, 4.391095, 7.10777], [5.838738, 2.213436, 5.692534], [5.83827, 5.637433, 15.903959], [5.84044, 8.265353, 17.049559], [4.382987, 6.080048, 18.387482], [4.384821, 8.70863, 19.566701], [7.301126, 6.19903, 0.665832], [7.297688, 8.829152, 1.849845], [5.839282, 6.643032, 3.172641], [5.837882, 9.272259, 4.321457], [4.383605, 7.858386, 14.535407], [5.845234, 5.651552, 13.155798], [5.841837, 8.274937, 12.027675], [4.365256, 6.08027, 10.67072], [7.304535, 8.75242, 9.533134], [5.864577, 6.627253, 8.170543], [5.830613, 9.266171, 7.070417], [7.302211, 7.056277, 5.671076], [7.298663, 0.805265, 15.907437], [7.299829, 3.426995, 17.05104], [5.837031, 1.243179, 18.376092], [5.838871, 3.869639, 19.556469], [0.007727, 1.363824, 0.654933], [0.005955, 3.9945, 1.844006], [7.300154, 1.801202, 3.165633], [7.299627, 4.42325, 4.323587], [5.83283, 3.027307, 14.520122], [7.304191, 0.818907, 13.167409], [7.305115, 3.457253, 12.023029], [5.866707, 1.263852, 10.69462], [0.03871, 3.915135, 9.524015], [7.302497, 1.76615, 8.191908], [7.306031, 4.403392, 7.066781], [0.01857, 2.212411, 5.691764], [0.005722, 5.636594, 15.904309], [0.009031, 8.267405, 17.053559], [7.297094, 6.076484, 18.374882], [7.29674, 8.707671, 19.563772], [1.466244, 6.204704, 0.653479], [1.468361, 8.831807, 1.84394], [0.010111, 6.642456, 3.17086], [0.011187, 9.271361, 4.319302], [7.303503, 7.857097, 14.535763], [0.017851, 5.651891, 13.154538], [0.019068, 8.275847, 12.026311], [7.305468, 6.113891, 10.6687], [1.47679, 8.751798, 9.547494], [-0.003479, 6.62558, 8.167397], [0.02734, 9.266563, 7.068274], [1.47312, 7.041372, 5.688936]]}}, {"cell": "Σ11(113) tilt boundary with one W", "site": "in place of one Au, 0.0 Å from site 1, with like sites only 2.75 Å apart, 11 neighbours at 2.70–2.92 Å and the next at 4.06, +1.2 µB", "energy_from_the_grain_eV": 0.142, "dft_version": "0.2.0", "k_mesh": [4, 4, 2], "energy_eV": -1260926.4621449707, "stress_GPa": [[1.5642, -0.0049, -0.0021], [-0.0049, 1.1854, -0.1292], [-0.0021, -0.1292, 0.1663]], "total_site_moment_bohr_magnetons": 1.47, "start_made_by": "relaxation in the learned potential PET-OMat", "start_angstrom": {"symbols": ["Au", "Au", "Au", "Au", "Au", "Au", "Au", "Au", "Au", "Au", "Au", "Au", "Au", "Au", "Au", "Au", "Au", "Au", "Au", "Au", "Au", "Au", "Au", "Au", "Au", "Au", "Au", "Au", "Au", "Au", "Au", "Au", "Au", "Au", "Au", "Au", "Au", "Au", "Au", "Au", "Au", "Au", "Au", "Au", "Au", "Au", "Au", "Au", "Au", "Au", "Au", "Au", "Au", "Au", "Au", "Au", "Au", "Au", "Au", "Au", "Au", "Au", "Au", "Au", "Au", "Au", "Au", "Au", "Au", "Au", "Au", "W", "Au", "Au", "Au", "Au", "Au", "Au", "Au", "Au", "Au", "Au", "Au", "Au", "Au", "Au", "Au", "Au", "Au", "Au", "Au", "Au", "Au", "Au", "Au", "Au"], "cell": [[8.748961, 0.0, 0.0], [0.0, 9.672341, 0.0], [-1.45816, 0.322411, 20.203903]], "positions": [[1.457545, 0.795488, 15.910498], [1.459164, 3.40827, 17.071902], [0.007087, 1.20538, 18.385769], [0.002584, 3.818475, 19.592941], [2.924459, 1.293669, 0.658312], [2.928143, 3.926567, 1.889095], [1.503071, 1.725735, 3.160346], [1.394698, 4.420503, 4.362567], [0.006745, 3.027415, 14.541441], [1.470062, 0.849848, 13.164285], [1.473879, 3.494099, 12.03908], [0.018424, 1.344472, 10.682006], [2.929428, 3.972499, 9.562623], [1.463718, 1.823485, 8.175076], [1.495568, 4.47691, 7.10455], [2.929462, 2.269174, 5.671926], [2.909848, 5.622827, 15.902492], [2.916961, 8.24463, 17.049877], [1.464169, 6.028782, 18.389792], [1.467193, 8.641197, 19.565987], [4.383137, 6.122696, 0.676313], [4.391489, 8.734066, 1.845577], [2.931086, 6.554379, 3.211516], [2.932596, 9.223244, 4.302684], [1.464774, 7.861963, 14.538933], [2.935228, 5.689131, 13.154174], [2.929578, 8.334717, 12.030216], [1.466897, 6.181389, 10.684163], [4.39365, 8.825457, 9.527614], [2.927804, 6.693509, 8.220199], [2.925466, 9.331842, 7.05074], [4.372195, 7.11994, 5.71455], [4.373216, 0.796175, 15.909723], [4.37778, 3.41252, 17.062214], [2.921121, 1.205841, 18.386828], [2.930553, 3.818345, 19.593204], [5.839699, 1.303598, 0.664069], [5.860846, 3.932875, 1.890852], [4.358863, 1.72445, 3.16054], [4.473951, 4.418785, 4.360156], [2.923557, 3.023483, 14.551523], [4.39298, 0.849953, 13.1625], [4.38951, 3.494786, 12.034595], [2.930611, 1.333265, 10.687754], [5.860821, 3.983528, 9.523204], [4.394796, 1.824516, 8.174049], [4.355947, 4.478495, 7.102821], [5.868666, 2.286931, 5.628865], [5.829496, 5.630516, 15.90196], [5.835793, 8.24981, 17.050273], [4.370447, 6.037731, 18.369794], [4.376667, 8.658929, 19.555823], [7.299687, 6.162483, 0.60504], [7.302783, 8.776528, 1.840954], [5.871891, 6.550357, 3.177621], [5.862953, 9.23104, 4.300228], [4.380474, 7.862962, 14.53872], [5.851696, 5.68781, 13.153803], [5.847641, 8.335303, 12.028653], [4.395469, 6.182037, 10.682111], [7.302917, 8.824464, 9.523659], [5.8621, 6.654392, 8.183977], [5.855744, 9.299838, 7.039918], [7.302484, 6.927157, 5.627588], [7.291754, 0.796687, 15.906127], [7.292626, 3.410685, 17.057205], [5.839128, 1.205739, 18.380917], [5.842392, 3.822907, 19.57231], [0.010363, 1.303358, 0.663967], [-0.003589, 3.932662, 1.892181], [7.304803, 1.804597, 3.172669], [7.310074, 4.403584, 4.240984], [5.838294, 3.029885, 14.537369], [7.304983, 0.854322, 13.156254], [7.306978, 3.49693, 12.027515], [5.843843, 1.345135, 10.680696], [-0.00058, 3.982968, 9.525432], [7.303797, 1.829054, 8.188434], [7.300722, 4.428102, 6.946704], [-0.010254, 2.286323, 5.627497], [-0.000718, 5.623761, 15.906318], [0.005224, 8.245408, 17.049099], [7.305832, 6.03712, 18.370648], [7.307263, 8.658775, 19.555742], [1.467319, 6.122671, 0.676627], [1.465267, 8.734118, 1.845491], [-0.009867, 6.550901, 3.176872], [0.00439, 9.231552, 4.300946], [7.296679, 7.865286, 14.538473], [0.018791, 5.687604, 13.158342], [0.010822, 8.335408, 12.030944], [7.306907, 6.182516, 10.680528], [1.462704, 8.82433, 9.529048], [-0.005684, 6.654065, 8.184474], [-0.004201, 9.300533, 7.041009], [1.482962, 7.117934, 5.714958]]}, "relaxed_by_dft_angstrom": {"symbols": ["Au", "Au", "Au", "Au", "Au", "Au", "Au", "Au", "Au", "Au", "Au", "Au", "Au", "Au", "Au", "Au", "Au", "Au", "Au", "Au", "Au", "Au", "Au", "Au", "Au", "Au", "Au", "Au", "Au", "Au", "Au", "Au", "Au", "Au", "Au", "Au", "Au", "Au", "Au", "Au", "Au", "Au", "Au", "Au", "Au", "Au", "Au", "Au", "Au", "Au", "Au", "Au", "Au", "Au", "Au", "Au", "Au", "Au", "Au", "Au", "Au", "Au", "Au", "Au", "Au", "Au", "Au", "Au", "Au", "Au", "Au", "W", "Au", "Au", "Au", "Au", "Au", "Au", "Au", "Au", "Au", "Au", "Au", "Au", "Au", "Au", "Au", "Au", "Au", "Au", "Au", "Au", "Au", "Au", "Au", "Au"], "cell": [[8.748961, 0.0, 0.0], [0.0, 9.672341, 0.0], [-1.45816, 0.322411, 20.203903]], "positions": [[1.463676, 0.790756, 15.908465], [1.462354, 3.41009, 17.057105], [0.00785, 1.209397, 18.384856], [-0.003154, 3.836017, 19.581121], [2.925952, 1.324871, 0.653569], [2.925671, 3.9444, 1.855085], [1.492921, 1.739613, 3.164192], [1.425825, 4.392381, 4.336057], [0.009347, 3.032003, 14.540279], [1.467589, 0.859471, 13.161738], [1.473109, 3.504625, 12.036679], [0.017342, 1.349575, 10.689503], [2.930218, 3.971861, 9.545825], [1.464404, 1.802954, 8.181342], [1.49727, 4.447578, 7.081292], [2.93058, 2.208544, 5.679478], [2.91814, 5.626701, 15.894349], [2.92027, 8.241363, 17.059217], [1.464714, 6.035221, 18.377732], [1.466175, 8.662716, 19.572735], [4.382052, 6.151218, 0.66245], [4.391007, 8.764026, 1.8508], [2.928058, 6.574762, 3.184837], [2.929555, 9.223013, 4.305406], [1.467307, 7.868516, 14.536157], [2.9303, 5.701025, 13.147947], [2.928621, 8.344633, 12.025636], [1.465976, 6.182451, 10.678164], [4.3943, 8.814151, 9.527434], [2.930726, 6.664563, 8.2031], [2.927295, 9.289813, 7.053212], [4.375989, 7.080932, 5.697704], [4.377554, 0.789673, 15.911186], [4.378829, 3.409601, 17.062726], [2.92156, 1.210734, 18.382964], [2.933307, 3.834895, 19.57999], [5.838507, 1.3197, 0.668298], [5.865063, 3.957989, 1.872877], [4.36471, 1.73975, 3.164369], [4.431602, 4.389002, 4.327016], [2.926982, 3.028637, 14.545292], [4.392506, 0.854048, 13.161818], [4.386048, 3.499312, 12.034324], [2.928828, 1.338146, 10.684064], [5.852511, 3.982179, 9.522862], [4.392149, 1.804183, 8.182107], [4.362805, 4.448869, 7.074217], [5.871071, 2.26601, 5.656598], [5.836616, 5.622402, 15.903526], [5.837001, 8.242851, 17.053999], [4.376271, 6.040193, 18.372182], [4.377543, 8.668862, 19.568148], [7.298648, 6.170974, 0.618013], [7.303105, 8.789655, 1.850132], [5.867496, 6.553621, 3.186944], [5.858958, 9.232581, 4.306298], [4.383215, 7.869651, 14.539247], [5.843241, 5.694433, 13.155324], [5.846757, 8.338234, 12.02816], [4.39095, 6.180954, 10.680808], [7.302429, 8.824401, 9.53196], [5.858688, 6.636855, 8.192232], [5.858953, 9.278394, 7.046378], [7.303744, 6.948685, 5.656063], [7.298654, 0.784972, 15.909004], [7.299643, 3.405331, 17.05788], [5.839555, 1.19959, 18.382986], [5.842655, 3.819413, 19.567767], [0.013576, 1.319474, 0.669131], [-0.008645, 3.956824, 1.88103], [7.301096, 1.810073, 3.17829], [7.300419, 4.396677, 4.278644], [5.839895, 3.028349, 14.546802], [7.301233, 0.862466, 13.158126], [7.300685, 3.505947, 12.036844], [5.840563, 1.349334, 10.686497], [0.005269, 3.978486, 9.530272], [7.303661, 1.821541, 8.201083], [7.310253, 4.433509, 6.977244], [-0.010097, 2.262107, 5.652757], [0.003489, 5.627833, 15.902133], [0.009586, 8.243713, 17.057022], [7.298778, 6.041657, 18.372778], [7.302522, 8.667447, 19.564073], [1.468177, 6.152339, 0.661567], [1.462621, 8.763298, 1.852034], [-0.011133, 6.552838, 3.186316], [-0.000342, 9.23237, 4.307041], [7.300085, 7.866196, 14.537601], [0.015485, 5.69708, 13.15695], [0.010317, 8.342987, 12.027143], [7.304824, 6.178502, 10.686716], [1.464792, 8.816001, 9.528061], [0.000159, 6.637671, 8.19267], [-0.003897, 9.276539, 7.04744], [1.483328, 7.080302, 5.698556]]}}, {"cell": "clean Σ5(100) twist boundary", "k_mesh": [4, 4, 2], "energy_eV": -1316346.947718376, "stress_GPa": [[1.8846, -0.038, -0.0541], [-0.038, 1.7833, 0.018], [-0.0541, 0.018, 0.1908]], "total_site_moment_bohr_magnetons": 0.0, "start_made_by": "relaxation in the learned potential PET-OMat", "start_angstrom": {"symbols": ["Au", "Au", "Au", "Au", "Au", "Au", "Au", "Au", "Au", "Au", "Au", "Au", "Au", "Au", "Au", "Au", "Au", "Au", "Au", "Au", "Au", "Au", "Au", "Au", "Au", "Au", "Au", "Au", "Au", "Au", "Au", "Au", "Au", "Au", "Au", "Au", "Au", "Au", "Au", "Au", "Au", "Au", "Au", "Au", "Au", "Au", "Au", "Au", "Au", "Au", "Au", "Au", "Au", "Au", "Au", "Au", "Au", "Au", "Au", "Au", "Au", "Au", "Au", "Au", "Au", "Au", "Au", "Au", "Au", "Au", "Au", "Au", "Au", "Au", "Au", "Au", "Au", "Au", "Au", "Au", "Au", "Au", "Au", "Au", "Au", "Au", "Au", "Au", "Au", "Au", "Au", "Au", "Au", "Au", "Au", "Au", "Au", "Au", "Au", "Au"], "cell": [[8.748961, -2.91632, 0.0], [2.91632, 8.748961, 0.0], [1.749792, -0.583264, 21.268301]], "positions": [[10.52832, 2.248546, 17.20622], [4.685574, 2.324675, 16.860195], [4.673985, 5.31329, 17.206249], [7.675675, 2.337467, 17.205697], [10.43812, -0.601266, 17.205359], [11.928068, 3.802462, 19.191777], [6.127068, 3.735578, 19.197805], [9.05504, 0.870618, 19.289798], [3.24663, 0.924336, 19.188972], [3.276237, 3.7679, 19.193999], [0.018773, 0.001207, 0.010574], [10.527249, -0.582976, 21.277035], [10.520151, 2.338549, 21.267928], [2.93247, 2.913242, 0.02152], [2.925372, 5.834768, 0.012413], [1.524553, 1.449329, 2.097671], [10.176384, 1.483891, 2.09545], [10.205991, 4.327455, 2.100476], [4.397581, 4.381173, 1.99965], [7.325553, 1.516214, 2.091643], [2.9243, 3.003246, 4.083229], [3.014501, 5.853057, 4.08409], [5.776946, 2.914324, 4.083752], [8.778636, -0.061499, 4.0832], [8.767047, 2.927117, 4.429254], [2.695462, 1.97962, 14.71824], [10.855504, 3.252784, 14.71735], [4.333188, 4.31359, 14.71738], [6.668658, 2.67314, 14.717902], [9.053063, 0.868845, 15.063404], [4.685056, 2.32728, 12.633801], [4.145741, 6.396571, 12.731822], [9.364015, -1.114792, 12.734627], [8.74641, 2.862464, 12.725794], [11.046468, 1.177823, 12.729601], [9.642631, -3.206745, 10.644724], [9.058894, 0.871101, 10.633778], [2.635133, 2.047729, 10.646564], [10.817488, 3.204062, 10.642885], [4.393726, 4.380691, 10.655671], [8.767564, 2.924512, 8.655648], [2.406153, 4.073968, 8.559848], [4.706211, 2.389328, 8.563655], [4.088606, 6.366584, 8.554822], [9.30688, -1.14478, 8.557627], [10.757159, 3.272172, 6.571209], [4.399557, 4.382946, 6.226045], [6.783963, 2.578652, 6.571547], [9.119432, 0.938202, 6.572069], [2.597117, 1.999008, 6.572098], [4.695679, -0.667775, 17.20622], [10.518215, 5.240995, 16.860195], [7.590305, -0.519351, 17.206249], [1.843034, -0.578853, 17.205697], [7.521799, 5.231375, 17.205359], [6.095427, 0.886142, 19.191777], [9.043388, -2.097063, 19.197805], [6.138719, 6.703259, 19.289798], [9.079271, 3.840657, 19.188972], [9.108878, 6.684221, 19.193999], [5.851414, 2.917528, 0.010574], [7.610928, 5.249665, 21.277035], [4.68751, -0.577771, 21.267928], [8.765111, 5.829563, 0.02152], [5.841692, 0.002127, 0.012413], [7.357194, 4.36565, 2.097671], [4.343743, -1.432429, 2.09545], [4.37335, 1.411135, 2.100476], [7.313901, -1.451468, 1.99965], [4.409232, 7.348855, 2.091643], [8.756941, 5.919566, 4.083229], [5.930821, 0.020416, 4.08409], [11.609587, 5.830644, 4.083752], [5.862316, 5.771142, 4.0832], [2.934406, 0.010796, 4.429254], [8.528103, 4.89594, 14.71824], [5.022863, 0.336463, 14.71735], [7.249509, -1.519051, 14.71738], [9.584978, -3.159501, 14.717902], [6.136743, 6.701486, 15.063404], [10.517697, 5.2436, 12.633801], [7.062061, 0.56393, 12.731822], [6.447695, 4.717849, 12.734627], [2.913769, -0.053857, 12.725794], [5.213827, -1.738497, 12.729601], [6.72631, 2.625896, 10.644724], [6.142574, 6.703742, 10.633778], [8.467774, 4.96405, 10.646564], [4.984847, 0.287742, 10.642885], [7.310047, -1.45195, 10.655671], [2.934923, 0.008191, 8.655648], [5.322473, -1.758673, 8.559848], [10.538852, 5.305648, 8.563655], [7.004926, 0.533943, 8.554822], [6.39056, 4.687861, 8.557627], [4.924518, 0.355851, 6.571209], [7.315878, -1.449695, 6.226045], [3.867642, 8.411293, 6.571547], [6.203112, 6.770843, 6.572069], [8.429758, 4.915328, 6.572098]]}, "relaxed_by_dft_angstrom": {"symbols": ["Au", "Au", "Au", "Au", "Au", "Au", "Au", "Au", "Au", "Au", "Au", "Au", "Au", "Au", "Au", "Au", "Au", "Au", "Au", "Au", "Au", "Au", "Au", "Au", "Au", "Au", "Au", "Au", "Au", "Au", "Au", "Au", "Au", "Au", "Au", "Au", "Au", "Au", "Au", "Au", "Au", "Au", "Au", "Au", "Au", "Au", "Au", "Au", "Au", "Au", "Au", "Au", "Au", "Au", "Au", "Au", "Au", "Au", "Au", "Au", "Au", "Au", "Au", "Au", "Au", "Au", "Au", "Au", "Au", "Au", "Au", "Au", "Au", "Au", "Au", "Au", "Au", "Au", "Au", "Au", "Au", "Au", "Au", "Au", "Au", "Au", "Au", "Au", "Au", "Au", "Au", "Au", "Au", "Au", "Au", "Au", "Au", "Au", "Au", "Au"], "cell": [[8.748961, -2.91632, 0.0], [2.91632, 8.748961, 0.0], [1.749792, -0.583264, 21.268301]], "positions": [[10.526207, 2.264002, 17.208182], [4.684093, 2.327112, 16.847706], [4.674184, 5.304876, 17.207951], [7.659124, 2.337966, 17.210229], [10.451172, -0.59909, 17.207412], [11.932421, 3.810074, 19.191038], [6.125629, 3.748337, 19.205041], [9.05925, 0.8701, 19.289341], [3.245659, 0.915497, 19.188831], [3.271506, 3.769402, 19.191925], [0.018774, 0.001207, 0.010574], [10.532606, -0.584734, 21.27878], [10.524332, 2.340078, 21.271041], [2.928289, 2.911713, 0.018408], [2.920015, 5.836526, 0.010669], [1.5202, 1.441717, 2.098411], [10.181115, 1.48239, 2.097524], [10.206961, 4.336295, 2.100617], [4.393371, 4.381691, 2.000107], [7.326992, 1.503454, 2.084407], [2.926414, 2.98779, 4.081267], [3.001449, 5.850881, 4.082037], [5.793497, 2.913825, 4.07922], [8.778437, -0.053084, 4.081498], [8.768527, 2.92468, 4.441743], [2.686326, 1.989192, 14.716188], [10.850295, 3.246172, 14.715649], [4.344153, 4.324686, 14.715418], [6.682198, 2.663608, 14.71337], [9.05571, 0.869907, 15.075893], [4.681378, 2.329391, 12.634258], [4.146825, 6.405272, 12.732562], [9.359488, -1.122446, 12.734768], [8.755216, 2.871808, 12.718558], [11.051153, 1.176186, 12.731675], [9.642631, -3.206745, 10.644724], [9.061322, 0.867369, 10.63689], [2.629792, 2.049537, 10.64482], [10.822828, 3.202255, 10.644629], [4.391299, 4.384423, 10.652558], [8.771243, 2.922401, 8.655191], [2.401467, 4.075605, 8.557774], [4.697404, 2.379983, 8.570891], [4.093133, 6.374237, 8.554681], [9.305796, -1.153481, 8.556887], [10.766295, 3.262599, 6.573261], [4.396911, 4.381885, 6.213555], [6.770423, 2.588183, 6.576078], [9.108468, 0.927105, 6.574031], [2.602325, 2.005619, 6.5738], [4.693566, -0.652319, 17.208182], [10.516734, 5.243432, 16.847706], [7.590505, -0.527765, 17.207951], [1.826484, -0.578354, 17.210229], [7.534852, 5.233551, 17.207412], [6.09978, 0.893754, 19.191038], [9.041949, -2.084303, 19.205041], [6.142929, 6.702741, 19.289341], [9.0783, 3.831817, 19.188831], [9.104147, 6.685722, 19.191925], [5.851414, 2.917528, 0.010574], [7.616285, 5.247906, 21.27878], [4.691691, -0.576242, 21.271041], [8.760929, 5.828033, 0.018408], [5.836336, 0.003885, 0.010669], [7.352841, 4.358038, 2.098411], [4.348474, -1.433931, 2.097524], [4.374321, 1.419974, 2.100617], [7.309692, -1.450949, 2.000107], [4.410671, 7.336095, 2.084407], [8.759055, 5.90411, 4.081267], [5.917769, 0.018241, 4.082037], [11.626137, 5.830146, 4.07922], [5.862116, 5.779556, 4.081498], [2.935887, 0.008359, 4.441743], [8.518966, 4.905513, 14.716188], [5.017655, 0.329852, 14.715649], [7.260473, -1.507954, 14.715418], [9.598518, -3.169032, 14.71337], [6.139389, 6.702547, 15.075893], [10.514018, 5.245711, 12.634258], [7.063145, 0.572632, 12.732562], [6.443167, 4.710195, 12.734768], [2.922576, -0.044512, 12.718558], [5.218513, -1.740134, 12.731675], [6.72631, 2.625896, 10.644724], [6.145001, 6.700009, 10.63689], [8.462433, 4.965857, 10.64482], [4.990188, 0.285934, 10.644629], [7.307619, -1.448218, 10.652558], [2.938603, 0.00608, 8.655191], [5.317788, -1.757035, 8.557774], [10.530045, 5.296304, 8.570891], [7.009453, 0.541597, 8.554681], [6.389475, 4.67916, 8.556887], [4.933654, 0.346279, 6.573261], [7.313232, -1.450756, 6.213555], [3.854103, 8.420824, 6.576078], [6.192147, 6.759746, 6.574031], [8.434966, 4.92194, 6.5738]]}}, {"cell": "Σ5(100) twist boundary with one W", "site": "in place of one Au, 0.1 Å from site 3, 12 neighbours at 2.81–3.00 Å and the next at 4.11, +0.9 µB", "energy_from_the_grain_eV": -0.185, "dft_version": "0.2.0", "k_mesh": [4, 4, 2], "energy_eV": -1313578.6303770451, "stress_GPa": [[1.933, -0.0226, 0.0222], [-0.0226, 1.8847, -0.0023], [0.0222, -0.0023, 0.4193]], "total_site_moment_bohr_magnetons": 1.15, "start_made_by": "relaxation in the learned potential PET-OMat", "start_angstrom": {"symbols": ["Au", "Au", "Au", "Au", "Au", "Au", "Au", "Au", "Au", "Au", "Au", "Au", "Au", "Au", "Au", "Au", "Au", "Au", "Au", "Au", "Au", "Au", "Au", "Au", "Au", "Au", "Au", "Au", "Au", "Au", "Au", "Au", "Au", "Au", "Au", "Au", "Au", "Au", "Au", "Au", "Au", "Au", "Au", "Au", "Au", "Au", "Au", "Au", "Au", "Au", "Au", "Au", "Au", "Au", "Au", "Au", "Au", "Au", "Au", "Au", "Au", "Au", "Au", "Au", "Au", "Au", "Au", "Au", "Au", "W", "Au", "Au", "Au", "Au", "Au", "Au", "Au", "Au", "Au", "Au", "Au", "Au", "Au", "Au", "Au", "Au", "Au", "Au", "Au", "Au", "Au", "Au", "Au", "Au", "Au", "Au", "Au", "Au", "Au", "Au"], "cell": [[8.748961, -2.91632, 0.0], [2.91632, 8.748961, 0.0], [1.749792, -0.583264, 21.268301]], "positions": [[10.567404, 2.275166, 17.226844], [4.699024, 2.332748, 16.855098], [4.709354, 5.309521, 17.214604], [7.689831, 2.346029, 17.220062], [10.491648, -0.581066, 17.241644], [11.976836, 3.827156, 19.206089], [6.166656, 3.753884, 19.212875], [9.100452, 0.884911, 19.30462], [3.292161, 0.919295, 19.198829], [3.323048, 3.794121, 19.230133], [0.088503, -0.016572, 0.098785], [10.579686, -0.603856, 21.291295], [10.596657, 2.330514, 21.283025], [2.972047, 2.919654, 0.032657], [3.022704, 5.878293, 0.038506], [1.606963, 1.347532, 2.12226], [10.198501, 1.410364, 2.113998], [10.321846, 4.297638, 2.093954], [4.429169, 4.44191, 2.016005], [7.380552, 1.495295, 2.094085], [2.990605, 2.958305, 4.068918], [3.05427, 5.856725, 4.08177], [5.842857, 2.952764, 4.075041], [8.840203, -0.107306, 4.10032], [8.774443, 2.908467, 4.444806], [2.659648, 1.99565, 14.725262], [10.819552, 3.254766, 14.722804], [4.320966, 4.333823, 14.728575], [6.674823, 2.672407, 14.729533], [9.056052, 0.875462, 15.094512], [4.65432, 2.342561, 12.64105], [4.113275, 6.413301, 12.737785], [9.32347, -1.112389, 12.741178], [8.726103, 2.879257, 12.717783], [11.022836, 1.181487, 12.743205], [9.596952, -3.19829, 10.641034], [9.022935, 0.872499, 10.636881], [2.586789, 2.054193, 10.649049], [10.776629, 3.207552, 10.650405], [4.348701, 4.389869, 10.656617], [8.722638, 2.928895, 8.653059], [2.352137, 4.072106, 8.555392], [4.631676, 2.374554, 8.569301], [4.030895, 6.374479, 8.56631], [9.251216, -1.145077, 8.55717], [10.720228, 3.249143, 6.561918], [4.366039, 4.368107, 6.219821], [6.704359, 2.577158, 6.59276], [9.041005, 0.939072, 6.580263], [2.517688, 1.998324, 6.540812], [4.737677, -0.642177, 17.204149], [10.526627, 5.250965, 16.857808], [7.636031, -0.528515, 17.230471], [1.848206, -0.555569, 17.204721], [7.572289, 5.239736, 17.215095], [6.135446, 0.892367, 19.217513], [9.102704, -2.085492, 19.250267], [6.180587, 6.720843, 19.248691], [9.112837, 3.844992, 19.216285], [9.14719, 6.689872, 19.200606], [5.917875, 2.964464, 0.013259], [7.662691, 5.287872, 21.340597], [4.698892, -0.607456, 21.303316], [8.805711, 5.829768, 0.044395], [5.866405, 0.016236, -8.1e-05], [7.478944, 4.328951, 2.124216], [4.332671, -1.367397, 2.129229], [4.484914, 1.499911, 2.057999], [7.290698, -1.399722, 2.01125], [4.451899, 7.286973, 2.087639], [8.826532, 5.915453, 4.066872], [5.953287, 0.055142, 4.11206], [11.698053, 5.784363, 4.013465], [5.897714, 5.813767, 4.034044], [2.881961, -0.077877, 4.376173], [8.502787, 4.920949, 14.706756], [4.990524, 0.348279, 14.709449], [7.233992, -1.483472, 14.732454], [9.574053, -3.162986, 14.720619], [6.135832, 6.713086, 15.079591], [10.48741, 5.262434, 12.636735], [7.031488, 0.584927, 12.727923], [6.41106, 4.718169, 12.74006], [2.887659, -0.034375, 12.719258], [5.19138, -1.728365, 12.73194], [6.683875, 2.632187, 10.644485], [6.101525, 6.707323, 10.638529], [8.420187, 4.975502, 10.643277], [4.939545, 0.290347, 10.640968], [7.260996, -1.439993, 10.644989], [2.882364, 0.01148, 8.64519], [5.260463, -1.756814, 8.538405], [10.45949, 5.296287, 8.562103], [6.94272, 0.540722, 8.553088], [6.342042, 4.676946, 8.560153], [4.84124, 0.337948, 6.550795], [7.29313, -1.462144, 6.20129], [3.775843, 8.422215, 6.591512], [6.106348, 6.742038, 6.582253], [8.360186, 4.921207, 6.537794]]}, "relaxed_by_dft_angstrom": {"symbols": ["Au", "Au", "Au", "Au", "Au", "Au", "Au", "Au", "Au", "Au", "Au", "Au", "Au", "Au", "Au", "Au", "Au", "Au", "Au", "Au", "Au", "Au", "Au", "Au", "Au", "Au", "Au", "Au", "Au", "Au", "Au", "Au", "Au", "Au", "Au", "Au", "Au", "Au", "Au", "Au", "Au", "Au", "Au", "Au", "Au", "Au", "Au", "Au", "Au", "Au", "Au", "Au", "Au", "Au", "Au", "Au", "Au", "Au", "Au", "Au", "Au", "Au", "Au", "Au", "Au", "Au", "Au", "Au", "Au", "W", "Au", "Au", "Au", "Au", "Au", "Au", "Au", "Au", "Au", "Au", "Au", "Au", "Au", "Au", "Au", "Au", "Au", "Au", "Au", "Au", "Au", "Au", "Au", "Au", "Au", "Au", "Au", "Au", "Au", "Au"], "cell": [[8.748961, -2.91632, 0.0], [2.91632, 8.748961, 0.0], [1.749792, -0.583264, 21.268301]], "positions": [[10.569421, 2.273399, 17.22175], [4.700342, 2.334407, 16.848179], [4.709686, 5.312509, 17.215019], [7.692591, 2.35087, 17.215704], [10.486655, -0.579727, 17.232371], [11.976781, 3.824807, 19.204711], [6.16403, 3.752038, 19.208404], [9.097695, 0.885738, 19.300221], [3.295321, 0.925445, 19.193933], [3.32343, 3.79248, 19.223183], [0.089698, -0.020167, 0.076575], [10.576238, -0.600583, 21.283472], [10.589988, 2.336473, 21.275011], [2.976356, 2.918832, 0.031409], [3.011877, 5.864853, 0.053579], [1.580802, 1.368057, 2.117564], [10.194981, 1.421355, 2.099966], [10.302058, 4.32035, 2.087618], [4.447381, 4.427587, 2.014202], [7.374494, 1.4966, 2.094001], [2.977977, 2.965832, 4.069405], [3.03189, 5.842776, 4.05574], [5.834262, 2.943011, 4.075093], [8.831435, -0.1031, 4.098528], [8.772899, 2.906736, 4.45001], [2.661146, 1.996767, 14.720584], [10.817142, 3.252582, 14.718596], [4.325017, 4.334145, 14.728723], [6.671929, 2.661543, 14.726643], [9.052304, 0.875373, 15.092539], [4.650275, 2.340032, 12.63919], [4.110822, 6.412099, 12.744041], [9.323959, -1.115706, 12.735806], [8.720679, 2.872994, 12.716524], [11.020246, 1.179585, 12.741159], [9.597108, -3.197578, 10.644272], [9.022522, 0.869169, 10.629494], [2.585792, 2.05277, 10.646293], [10.773541, 3.208201, 10.653087], [4.34375, 4.390388, 10.661512], [8.726716, 2.927332, 8.650691], [2.357735, 4.080354, 8.554934], [4.639564, 2.379356, 8.573897], [4.036093, 6.379035, 8.573737], [9.251479, -1.146514, 8.553774], [10.736501, 3.261713, 6.550843], [4.366595, 4.377939, 6.20958], [6.711535, 2.578814, 6.589382], [9.056959, 0.940845, 6.580517], [2.537017, 2.006581, 6.55102], [4.740485, -0.639953, 17.209155], [10.530345, 5.251183, 16.851083], [7.632663, -0.524741, 17.227709], [1.850135, -0.55612, 17.205573], [7.573358, 5.243402, 17.217781], [6.137477, 0.891437, 19.215123], [9.102033, -2.085656, 19.236943], [6.180352, 6.720711, 19.262366], [9.113118, 3.845696, 19.209545], [9.148194, 6.687988, 19.2038], [5.912121, 2.957429, 0.015974], [7.651579, 5.291253, 21.326759], [4.706956, -0.594389, 21.313721], [8.802669, 5.832937, 0.038192], [5.868224, 0.01166, 0.005608], [7.466568, 4.335854, 2.122352], [4.338119, -1.39019, 2.129311], [4.465431, 1.477724, 2.073493], [7.301626, -1.414941, 2.008344], [4.448323, 7.303848, 2.100779], [8.818454, 5.913918, 4.07684], [5.957543, 0.045422, 4.109595], [11.690826, 5.777386, 4.039252], [5.878172, 5.813064, 4.047824], [2.903284, -0.054701, 4.375441], [8.502678, 4.911623, 14.710207], [4.991627, 0.343397, 14.709442], [7.239205, -1.484303, 14.729484], [9.573585, -3.161319, 14.72125], [6.138757, 6.712957, 15.089831], [10.482583, 5.258925, 12.635755], [7.027523, 0.579591, 12.721157], [6.408367, 4.714761, 12.74393], [2.887301, -0.038087, 12.72326], [5.187489, -1.735799, 12.740413], [6.68252, 2.632626, 10.642677], [6.100079, 6.705859, 10.648957], [8.41673, 4.970998, 10.644247], [4.942985, 0.286757, 10.644747], [7.258183, -1.444782, 10.646624], [2.892552, 0.011759, 8.654277], [5.26543, -1.756232, 8.545332], [10.466711, 5.293521, 8.562191], [6.949223, 0.543016, 8.552937], [6.337797, 4.681642, 8.563441], [4.852849, 0.348761, 6.553826], [7.298582, -1.464063, 6.208554], [3.804676, 8.424556, 6.596456], [6.125325, 6.751136, 6.58288], [8.364805, 4.915851, 6.551431]]}}, {"cell": "Σ5(100) twist boundary with one W", "site": "in place of one Au, 0.0 Å from site 4, with like sites only 2.85 Å apart, 12 neighbours at 2.81–2.99 Å and the next at 4.13, +1.0 µB", "energy_from_the_grain_eV": -0.154, "dft_version": "0.2.0", "k_mesh": [4, 4, 2], "energy_eV": -1313578.5989515472, "stress_GPa": [[1.9133, -0.0605, -0.0069], [-0.0605, 1.876, 0.0981], [-0.0069, 0.0981, 0.4259]], "total_site_moment_bohr_magnetons": 1.18, "start_made_by": "relaxation in the learned potential PET-OMat", "start_angstrom": {"symbols": ["Au", "Au", "Au", "Au", "Au", "Au", "Au", "Au", "Au", "Au", "Au", "Au", "Au", "Au", "Au", "Au", "Au", "Au", "Au", "Au", "Au", "Au", "Au", "Au", "Au", "Au", "Au", "Au", "Au", "Au", "Au", "W", "Au", "Au", "Au", "Au", "Au", "Au", "Au", "Au", "Au", "Au", "Au", "Au", "Au", "Au", "Au", "Au", "Au", "Au", "Au", "Au", "Au", "Au", "Au", "Au", "Au", "Au", "Au", "Au", "Au", "Au", "Au", "Au", "Au", "Au", "Au", "Au", "Au", "Au", "Au", "Au", "Au", "Au", "Au", "Au", "Au", "Au", "Au", "Au", "Au", "Au", "Au", "Au", "Au", "Au", "Au", "Au", "Au", "Au", "Au", "Au", "Au", "Au", "Au", "Au", "Au", "Au", "Au", "Au"], "cell": [[8.748961, -2.91632, 0.0], [2.91632, 8.748961, 0.0], [1.749792, -0.583264, 21.268301]], "positions": [[10.481044, 2.250316, 17.203453], [4.667216, 2.326743, 16.835989], [4.622707, 5.255885, 17.217419], [7.629173, 2.295493, 17.217316], [10.403774, -0.641541, 17.169203], [11.889989, 3.775199, 19.2012], [6.09227, 3.714231, 19.201334], [9.027251, 0.838588, 19.288679], [3.202544, 0.885918, 19.173803], [3.224238, 3.727787, 19.18292], [-0.012291, -0.022915, 0.009616], [10.503332, -0.608755, 21.27598], [10.491727, 2.316861, 21.277229], [2.902183, 2.885561, 0.013754], [2.886864, 5.807267, 0.007242], [1.49895, 1.427665, 2.104013], [10.159585, 1.460442, 2.095789], [10.18108, 4.322815, 2.104085], [4.376355, 4.36626, 2.001339], [7.308484, 1.494376, 2.096279], [2.914911, 2.975789, 4.085477], [2.978409, 5.833609, 4.071769], [5.782579, 2.90797, 4.09727], [8.76892, -0.058597, 4.100455], [8.755752, 2.930521, 4.456232], [2.747405, 2.026483, 14.706526], [10.906947, 3.277971, 14.717921], [4.36559, 4.399967, 14.647811], [6.684848, 2.73261, 14.725988], [9.053607, 0.889831, 15.078442], [4.720949, 2.270653, 12.645315], [4.146239, 6.456697, 12.732552], [9.42389, -1.006982, 12.764425], [8.715137, 2.919628, 12.730697], [11.098793, 1.289889, 12.723792], [9.703163, -3.190933, 10.72391], [9.100013, 0.923754, 10.648811], [2.672648, 2.075545, 10.679026], [10.932388, 3.253761, 10.659675], [4.424616, 4.436884, 10.739617], [8.819271, 2.950927, 8.677041], [2.431121, 4.106892, 8.581007], [4.720287, 2.410308, 8.610887], [4.123282, 6.376469, 8.470877], [9.361503, -1.133868, 8.600963], [10.76726, 3.300137, 6.562538], [4.402556, 4.39281, 6.211433], [6.779731, 2.611534, 6.602044], [9.126795, 0.943887, 6.589161], [2.640108, 2.038647, 6.60351], [4.622239, -0.703997, 17.193381], [10.490796, 5.235975, 16.855323], [7.533638, -0.5548, 17.216339], [1.757746, -0.619874, 17.217737], [7.477514, 5.189721, 17.174953], [6.054273, 0.857012, 19.189358], [9.002937, -2.104792, 19.202458], [6.105162, 6.667376, 19.280679], [9.03835, 3.810012, 19.191615], [9.056126, 6.653159, 19.189171], [5.82506, 2.894848, 0.012602], [7.585846, 5.228053, 21.278317], [4.656707, -0.597299, 21.267211], [8.734312, 5.809765, 0.023937], [5.805642, -0.020284, 0.014701], [7.329901, 4.349344, 2.109304], [4.328101, -1.444795, 2.100646], [4.357624, 1.408028, 2.102835], [7.293773, -1.459396, 2.008418], [4.387993, 7.323412, 2.079097], [8.739161, 5.905541, 4.092475], [5.902896, 0.013074, 4.090294], [11.60794, 5.812978, 4.082699], [5.838016, 5.785795, 4.085311], [2.935474, 0.021275, 4.451187], [8.54514, 4.955066, 14.712181], [5.087541, 0.327091, 14.749287], [7.336764, -1.505049, 14.711098], [9.659096, -3.170698, 14.656239], [6.048055, 6.710022, 15.015217], [10.583194, 5.219944, 12.650285], [7.097736, 0.60661, 12.738227], [6.432505, 4.829959, 12.760264], [2.985872, -0.106684, 12.753843], [5.358192, -1.714392, 12.694417], [6.743223, 2.659652, 10.64906], [6.116112, 6.716927, 10.670946], [8.500267, 4.981375, 10.661128], [5.030048, 0.288768, 10.6281], [7.383818, -1.434207, 10.653977], [2.952831, 0.01447, 8.671025], [5.327424, -1.746197, 8.590471], [10.57469, 5.322476, 8.579059], [7.04981, 0.546373, 8.556281], [6.411892, 4.702956, 8.585659], [4.958674, 0.367559, 6.597548], [7.319028, -1.439616, 6.224574], [3.874816, 8.479566, 6.57412], [6.226054, 6.785105, 6.566029], [8.445074, 4.943607, 6.597468]]}, "relaxed_by_dft_angstrom": {"symbols": ["Au", "Au", "Au", "Au", "Au", "Au", "Au", "Au", "Au", "Au", "Au", "Au", "Au", "Au", "Au", "Au", "Au", "Au", "Au", "Au", "Au", "Au", "Au", "Au", "Au", "Au", "Au", "Au", "Au", "Au", "Au", "W", "Au", "Au", "Au", "Au", "Au", "Au", "Au", "Au", "Au", "Au", "Au", "Au", "Au", "Au", "Au", "Au", "Au", "Au", "Au", "Au", "Au", "Au", "Au", "Au", "Au", "Au", "Au", "Au", "Au", "Au", "Au", "Au", "Au", "Au", "Au", "Au", "Au", "Au", "Au", "Au", "Au", "Au", "Au", "Au", "Au", "Au", "Au", "Au", "Au", "Au", "Au", "Au", "Au", "Au", "Au", "Au", "Au", "Au", "Au", "Au", "Au", "Au", "Au", "Au", "Au", "Au", "Au", "Au"], "cell": [[8.748961, -2.91632, 0.0], [2.91632, 8.748961, 0.0], [1.749792, -0.583264, 21.268301]], "positions": [[10.498508, 2.257549, 17.193267], [4.668729, 2.332777, 16.841491], [4.641516, 5.273802, 17.229052], [7.638174, 2.304874, 17.219686], [10.39927, -0.637249, 17.181146], [11.891864, 3.777451, 19.210267], [6.092611, 3.718244, 19.199562], [9.026277, 0.845115, 19.287243], [3.209526, 0.891267, 19.176872], [3.222231, 3.734129, 19.182481], [-0.013949, -0.021133, 0.012691], [10.498295, -0.608822, 21.272657], [10.488085, 2.313874, 21.283795], [2.89687, 2.888654, 0.012441], [2.884668, 5.807636, 0.010537], [1.499446, 1.426385, 2.102433], [10.158836, 1.460408, 2.095239], [10.177914, 4.318253, 2.111358], [4.372741, 4.36327, 2.001428], [7.302247, 1.49208, 2.096019], [2.909572, 2.975424, 4.088385], [2.986753, 5.832157, 4.075276], [5.772819, 2.901865, 4.095361], [8.764665, -0.056377, 4.088835], [8.755525, 2.931882, 4.445892], [2.741063, 2.028725, 14.716208], [10.885221, 3.271548, 14.693483], [4.357205, 4.40362, 14.676552], [6.684889, 2.725179, 14.725451], [9.051674, 0.889545, 15.085904], [4.716304, 2.292303, 12.643336], [4.153197, 6.44826, 12.741922], [9.421954, -1.019609, 12.758025], [8.72468, 2.908144, 12.723614], [11.108958, 1.258637, 12.719367], [9.700204, -3.204423, 10.697694], [9.102123, 0.914576, 10.641886], [2.670917, 2.074435, 10.669453], [10.905468, 3.250105, 10.678216], [4.421408, 4.443343, 10.710664], [8.81626, 2.951224, 8.671775], [2.427563, 4.105898, 8.573432], [4.723197, 2.415369, 8.599464], [4.119949, 6.380939, 8.495141], [9.350977, -1.136597, 8.587767], [10.767767, 3.298043, 6.56369], [4.402813, 4.390489, 6.220675], [6.7848, 2.607132, 6.593633], [9.132771, 0.94507, 6.578077], [2.635986, 2.028632, 6.601881], [4.636321, -0.698728, 17.19592], [10.495596, 5.231317, 16.842467], [7.534963, -0.553236, 17.212991], [1.77455, -0.613843, 17.220437], [7.497131, 5.1995, 17.180803], [6.061603, 0.861234, 19.191703], [9.001904, -2.109608, 19.202225], [6.111211, 6.675426, 19.288072], [9.046239, 3.808566, 19.195151], [9.061426, 6.654143, 19.192721], [5.822138, 2.89668, 0.011302], [7.582714, 5.225399, 21.277003], [4.659405, -0.596093, 21.269294], [8.729764, 5.808932, 0.029955], [5.807413, -0.021653, 0.01322], [7.324929, 4.351203, 2.112423], [4.320922, -1.446384, 2.104964], [4.355153, 1.407247, 2.096279], [7.292611, -1.466078, 2.005796], [4.383728, 7.319068, 2.074865], [8.747296, 5.907176, 4.090271], [5.898991, 0.009477, 4.089262], [11.617727, 5.813435, 4.082753], [5.839299, 5.781646, 4.090297], [2.937777, 0.018705, 4.454395], [8.543694, 4.945562, 14.705626], [5.077584, 0.336521, 14.74515], [7.324365, -1.504273, 14.708266], [9.651501, -3.177069, 14.67616], [6.084327, 6.712005, 15.013903], [10.593668, 5.248792, 12.647855], [7.092827, 0.603387, 12.739138], [6.427464, 4.796318, 12.752619], [2.963895, -0.086177, 12.754417], [5.326848, -1.71526, 12.708806], [6.747404, 2.658906, 10.64663], [6.135793, 6.719155, 10.67948], [8.503515, 4.985933, 10.664389], [5.021809, 0.298275, 10.635426], [7.371, -1.430234, 10.660423], [2.95553, 0.017615, 8.671067], [5.335666, -1.741335, 8.585971], [10.567278, 5.321467, 8.579442], [7.049607, 0.554024, 8.560953], [6.418593, 4.708219, 8.581462], [4.962535, 0.362585, 6.599628], [7.327426, -1.438797, 6.21907], [3.874302, 8.463168, 6.576408], [6.228388, 6.783036, 6.570108], [8.443899, 4.942349, 6.590674]]}}, {"cell": "Σ5(100) twist boundary with one W", "site": "in place of one Au, 0.0 Å from site 5, 12 neighbours at 2.84–2.87 Å and the next at 4.17, +0.9 µB", "energy_from_the_grain_eV": -0.045, "dft_version": "0.2.0", "k_mesh": [4, 4, 2], "energy_eV": -1313578.4917440834, "stress_GPa": [[1.953, -0.0286, -0.0306], [-0.0286, 1.8995, 0.0005], [-0.0306, 0.0005, 0.3174]], "total_site_moment_bohr_magnetons": 1.18, "start_made_by": "relaxation in the learned potential PET-OMat", "start_angstrom": {"symbols": ["Au", "Au", "Au", "Au", "Au", "Au", "Au", "Au", "Au", "Au", "Au", "Au", "Au", "Au", "Au", "Au", "Au", "Au", "Au", "Au", "Au", "Au", "Au", "Au", "Au", "Au", "Au", "Au", "Au", "Au", "Au", "Au", "Au", "Au", "Au", "Au", "Au", "Au", "Au", "Au", "Au", "Au", "Au", "Au", "Au", "Au", "Au", "Au", "Au", "Au", "Au", "Au", "Au", "Au", "Au", "Au", "Au", "Au", "Au", "Au", "Au", "Au", "Au", "Au", "Au", "Au", "Au", "Au", "Au", "Au", "Au", "Au", "Au", "Au", "Au", "Au", "Au", "Au", "Au", "Au", "W", "Au", "Au", "Au", "Au", "Au", "Au", "Au", "Au", "Au", "Au", "Au", "Au", "Au", "Au", "Au", "Au", "Au", "Au", "Au"], "cell": [[8.748961, -2.91632, 0.0], [2.91632, 8.748961, 0.0], [1.749792, -0.583264, 21.268301]], "positions": [[10.564548, 2.250428, 17.186125], [4.680662, 2.328222, 16.849397], [4.702423, 5.304367, 17.210321], [7.672106, 2.3184, 17.204909], [10.4516, -0.592462, 17.210169], [11.953752, 3.804765, 19.18593], [6.14227, 3.732159, 19.211134], [9.070603, 0.867194, 19.29085], [3.25506, 0.913813, 19.19137], [3.290276, 3.765099, 19.196154], [0.031632, -0.000379, 0.012095], [10.542991, -0.58856, 21.276449], [10.543791, 2.333558, 21.273742], [2.942148, 2.903542, 0.033397], [2.939415, 5.828168, 0.009156], [1.533063, 1.43672, 2.102065], [10.193834, 1.475493, 2.104643], [10.226682, 4.329827, 2.09425], [4.41192, 4.37397, 2.008967], [7.339165, 1.492057, 2.088986], [2.939177, 2.980523, 4.091576], [3.016589, 5.847485, 4.081368], [5.806714, 2.901093, 4.088923], [8.792952, -0.055433, 4.093417], [8.770284, 2.912011, 4.451866], [2.669745, 1.92513, 14.72239], [10.769283, 3.282783, 14.680665], [4.241425, 4.344706, 14.730015], [6.669763, 2.758887, 14.731589], [9.049768, 0.8725, 15.07804], [4.669678, 2.349771, 12.658778], [4.026015, 6.465865, 12.710656], [9.30555, -1.213424, 12.709782], [8.776235, 2.994626, 12.688939], [10.979103, 1.090982, 12.759608], [9.591276, -3.209456, 10.669127], [9.045171, 0.885229, 10.655582], [2.621893, 2.031035, 10.670764], [10.791116, 3.266049, 10.671652], [4.339805, 4.405424, 10.674691], [8.767514, 2.946049, 8.667302], [2.377623, 4.092889, 8.590094], [4.684688, 2.399221, 8.598086], [4.073352, 6.38678, 8.563446], [9.316147, -1.143118, 8.579705], [10.760616, 3.238888, 6.566445], [4.392565, 4.382861, 6.225539], [6.752383, 2.605742, 6.604097], [9.083306, 0.923251, 6.596603], [2.605097, 2.017985, 6.59407], [4.693544, -0.664292, 17.202003], [10.517636, 5.241625, 16.911255], [7.579735, -0.528798, 17.199079], [1.83956, -0.560734, 17.191502], [7.538429, 5.20472, 17.196542], [6.103006, 0.883074, 19.196089], [9.050536, -2.084535, 19.201926], [6.155325, 6.699132, 19.291145], [9.094754, 3.811409, 19.182484], [9.105188, 6.673614, 19.187506], [5.866514, 2.905827, 0.012656], [7.633638, 5.233703, 21.280486], [4.703994, -0.586079, 21.272691], [8.77391, 5.819131, 0.012892], [5.843984, -0.007005, 0.011426], [7.369054, 4.344521, 2.103151], [4.361138, -1.447752, 2.101534], [4.389076, 1.408313, 2.110274], [7.320899, -1.453228, 2.002088], [4.430234, 7.325343, 2.086717], [8.780586, 5.886343, 4.077306], [5.926343, 0.004857, 4.093594], [11.643184, 5.826786, 4.072155], [5.882664, 5.765784, 4.09857], [2.955299, 0.005299, 4.447017], [8.515735, 4.982287, 14.675643], [5.077143, 0.343467, 14.7241], [7.295461, -1.506436, 14.681593], [9.558592, -3.20757, 14.685835], [6.129021, 6.71344, 15.077327], [10.493947, 5.265995, 12.645367], [7.103335, 0.696304, 12.760418], [6.318688, 4.782995, 12.766529], [3.010795, -0.082103, 12.7437], [5.305656, -1.75979, 12.699724], [6.711351, 2.684988, 10.666359], [6.129663, 6.717861, 10.653687], [8.494854, 5.000591, 10.666808], [5.013407, 0.308075, 10.663389], [7.314576, -1.471393, 10.6776], [2.932763, 0.011054, 8.674902], [5.312875, -1.738218, 8.573083], [10.529223, 5.340067, 8.461094], [7.00889, 0.554201, 8.586708], [6.387856, 4.702296, 8.592622], [4.942179, 0.36159, 6.589376], [7.314306, -1.448226, 6.205619], [3.883626, 8.419101, 6.561453], [6.197455, 6.762694, 6.589873], [8.407914, 4.918748, 6.568528]]}, "relaxed_by_dft_angstrom": {"symbols": ["Au", "Au", "Au", "Au", "Au", "Au", "Au", "Au", "Au", "Au", "Au", "Au", "Au", "Au", "Au", "Au", "Au", "Au", "Au", "Au", "Au", "Au", "Au", "Au", "Au", "Au", "Au", "Au", "Au", "Au", "Au", "Au", "Au", "Au", "Au", "Au", "Au", "Au", "Au", "Au", "Au", "Au", "Au", "Au", "Au", "Au", "Au", "Au", "Au", "Au", "Au", "Au", "Au", "Au", "Au", "Au", "Au", "Au", "Au", "Au", "Au", "Au", "Au", "Au", "Au", "Au", "Au", "Au", "Au", "Au", "Au", "Au", "Au", "Au", "Au", "Au", "Au", "Au", "Au", "Au", "W", "Au", "Au", "Au", "Au", "Au", "Au", "Au", "Au", "Au", "Au", "Au", "Au", "Au", "Au", "Au", "Au", "Au", "Au", "Au"], "cell": [[8.748961, -2.91632, 0.0], [2.91632, 8.748961, 0.0], [1.749792, -0.583264, 21.268301]], "positions": [[10.554767, 2.252466, 17.19279], [4.685931, 2.326778, 16.833532], [4.696114, 5.296303, 17.211527], [7.665459, 2.325967, 17.204027], [10.460844, -0.59791, 17.206147], [11.9547, 3.801759, 19.18808], [6.141684, 3.733346, 19.213897], [9.069581, 0.866491, 19.291038], [3.255605, 0.917201, 19.194473], [3.289064, 3.764846, 19.200088], [0.032244, -0.002602, 0.015096], [10.540312, -0.588451, 21.278395], [10.538869, 2.334807, 21.270707], [2.941393, 2.904431, 0.032506], [2.941382, 5.828781, 0.013127], [1.528132, 1.435204, 2.105797], [10.190234, 1.475218, 2.100219], [10.22343, 4.329094, 2.0892], [4.410018, 4.372379, 2.008231], [7.340685, 1.493408, 2.092647], [2.935228, 2.979248, 4.085319], [3.005698, 5.842039, 4.080584], [5.803128, 2.898619, 4.088692], [8.796331, -0.059174, 4.097492], [8.768267, 2.913046, 4.456866], [2.667745, 1.956971, 14.704615], [10.787053, 3.280358, 14.692543], [4.277441, 4.346988, 14.715777], [6.678411, 2.729683, 14.71529], [9.049544, 0.875108, 15.084918], [4.671618, 2.347608, 12.64337], [4.042452, 6.449367, 12.71536], [9.317889, -1.191206, 12.720171], [8.765232, 2.975448, 12.69498], [10.987975, 1.118812, 12.748798], [9.59823, -3.208013, 10.679612], [9.049849, 0.884605, 10.644106], [2.616128, 2.040132, 10.663396], [10.791131, 3.262361, 10.677421], [4.353874, 4.404998, 10.666091], [8.764873, 2.948375, 8.66714], [2.383125, 4.095717, 8.581306], [4.684448, 2.39757, 8.587147], [4.077791, 6.386214, 8.563871], [9.309369, -1.140845, 8.567791], [10.761861, 3.25466, 6.570077], [4.387949, 4.384491, 6.21874], [6.755532, 2.609106, 6.59942], [9.089138, 0.930994, 6.595625], [2.605337, 2.01535, 6.586947], [4.700122, -0.65502, 17.199777], [10.51335, 5.242265, 16.917146], [7.590067, -0.528772, 17.205823], [1.840918, -0.568686, 17.197413], [7.53671, 5.215593, 17.200395], [6.102753, 0.884808, 19.198802], [9.053268, -2.085887, 19.201988], [6.15631, 6.700311, 19.29492], [9.091508, 3.815458, 19.183545], [9.102851, 6.680054, 19.193748], [5.864466, 2.903952, 0.013197], [7.632844, 5.235103, 21.283869], [4.698992, -0.583423, 21.278304], [8.775483, 5.820764, 0.008466], [5.844672, -0.00633, 0.01421], [7.366891, 4.344809, 2.099996], [4.362365, -1.449944, 2.097327], [4.386702, 1.406659, 2.110734], [7.32236, -1.456107, 2.002257], [4.428601, 7.326669, 2.097203], [8.774521, 5.884209, 4.074924], [5.930739, 0.00053, 4.088454], [11.633204, 5.820389, 4.079893], [5.876552, 5.763786, 4.095259], [2.954755, 0.003271, 4.442308], [8.519983, 4.963392, 14.687499], [5.04887, 0.339238, 14.70847], [7.278824, -1.509206, 14.69604], [9.556862, -3.193569, 14.699183], [6.124751, 6.713298, 15.084286], [10.499963, 5.266274, 12.668935], [7.098986, 0.667749, 12.749071], [6.348587, 4.779678, 12.757443], [2.985799, -0.083653, 12.741649], [5.293194, -1.750169, 12.705551], [6.714908, 2.669333, 10.659988], [6.132419, 6.715066, 10.646303], [8.496271, 5.004614, 10.674155], [4.997857, 0.300887, 10.655804], [7.320359, -1.466796, 10.68287], [2.926502, 0.01313, 8.672506], [5.314281, -1.737945, 8.567199], [10.531441, 5.330071, 8.496362], [7.006205, 0.555086, 8.584163], [6.3883, 4.700169, 8.585588], [4.944634, 0.366005, 6.582653], [7.31614, -1.450671, 6.213345], [3.88174, 8.42303, 6.566653], [6.196941, 6.766539, 6.58515], [8.4124, 4.92763, 6.572536]]}}], "run_times": ["r²SCAN equation of state in the DFT code (1 atoms): 14 s on 16 vCPUs (Intel Xeon).", "vibrations with the learned potential PET-OMat (108 atoms): 68 s on 16 vCPUs (Intel Xeon).", "search for sites, and vibrations, with the learned potential PET-OMat, 4 runs (96 to 108 atoms): 72 to 237 s each on 16 vCPUs (AMD EPYC).", "r²SCAN relaxation, 3 runs (96 to 108 atoms): 155 to 301 s each on 16 vCPUs (AMD EPYC, Intel Xeon).", "r²SCAN relaxation, 11 runs (96 to 108 atoms): 173 to 1,429 s each on 60 vCPUs (AMD EPYC).", "search for the boundary's structure with the learned potential PET-OMat, 3 runs (96 to 100 atoms): 54 to 71 s each on 16 vCPUs (AMD EPYC, Intel Xeon)."]}